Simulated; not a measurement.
{"material": "K in Ni at 750 K", "family": "solutes at the grain boundaries of a chip's metals", "design": {"metal": "Ni", "solute": "K", "kelvin": 750}, "subject": "A solute's segregation to high-angle grain boundaries of a metal", "method": "The DFT code: r²SCAN with PAW at 420 eV and Gaussian smearing of 0.2 eV, extrapolated to none, with spin where the host is Ni, and a starting spin on solutes that may keep one. One solute lies in a cube of 108 atoms, or at one of three high-angle boundaries in a periodic bicrystal of 88 to 100. The learned potential PET-OMat (or PET-MAD, for O and F in Ni) picks up to four sites at each, and DFT relaxes them. The boundaries' widths, the harmonic vibrations and the thermal expansion come from such a potential. White and Coghlan's isotherm combines the sites. Each energy is corrected, from DFT's stress, for the strain that the cell would release if the grain could swell or the boundary widen. The boundary's stiffness is the potential's.", "check_against_measurements": {"summary": "Fourteen pairs, eleven in Cu or Ni and one each in Al, Pt and Nb, were compared with tracer diffusion, Auger spectra, microanalysis and boundary energies (among them Divinski and co-workers' on Ag, Bi, Ge and Ni in Cu), whose methods can differ by 0.3 eV, and by 0.9 for Fe in Cu. The change between two solutes, which was tested only in Cu and Ni, was 0.28 eV off, against 0.46 for predicting no change (in Cu alone, 0.27 against 0.34), with 17 of 18 large changes in the right direction, and our values were on average 0.2 eV too strong, and up to 0.5, or 0.7 for Co in Nb, a metal that isn't offered because one of our boundaries in it is unsound. The measured values were about 0.6 of ours, so the error grows with the strength, and none stronger than −1.1 eV was checked outside Fe. In Fe, which isn't offered, ten pairs did worse than predicting no change (0.55 against 0.35). Six more pairs, whose measurements are probably only bounds, came out 0.2 to 0.7 eV stronger than those, and nothing checks a solute in Ag, the deepest site or the added volume. The clean boundaries' energies, which the reports print, failed a check against hot metals (0.92 J/m² in Cu, against 0.63).", "properties": {"free energy of segregation to the boundaries": {"bar": "missed, with an error in a change of 0.28 eV on the fourteen pairs that we picked after seeing the measurements and before calculating, which is just at the bar and beats the 0.46 of predicting no change, and of 0.47 eV, with 12 of 18 large changes in the right direction, under the rules as first written, where predicting no change gives 0.39", "least_change_taken_as_resolved": "0.55 eV"}}, "failed": {"a clean boundary's energy": "an error in a change of 0.60 in the logarithm, against a bar of 0.30 and 0.50 for predicting no change"}}, "limits": "Three ordered boundaries stand for a polycrystal's. The sites fill independently, so solutes neither attract nor repel one another, beyond their own images 7 to 10 Å away. Whether the solute would dissolve or precipitate isn't tested. A site is set aside if the boundary rebuilds around it and stays so without the solute. In the small cell one grain can slide about 1 Å towards a solute. Such sites are kept, and their number is rough. A solute with no preference comes out near −0.05 eV, since the sites that are counted can make several monolayers. A solute with spin starts from one state in each cell, and no lower one is sought. In test cells of non-magnetic metals, of which only Cu's had a grain boundary, other starts lowered none by more than 0.13 eV, except Co in Au (0.7 eV).", "values": [{"property": "volume that one dissolved atom adds", "value": 13.134, "unit": "Å³"}, {"property": "free energy of segregation to the boundaries", "value": -1.943, "unit": "eV"}, {"property": "segregation energy at the deepest site that was calculated", "value": -2.015, "unit": "eV"}], "free_energy_of_segregation_eV_by_kelvin": {"400": -1.954, "500": -1.947, "600": -1.943, "700": -1.943, "800": -1.945, "900": -1.948}, "report": "Ni is fcc here, with a = 3.478 Å and a bulk modulus of 220 GPa, and is ferromagnetic, with 0.80 µB an atom.\nIn the grain, K (in place of one Ni, 12 neighbours at 2.59 Å and the next at 3.46) changes the volume by +13.13 Å³, or +125% of one Ni atom's. The learned potential PET-OMat relaxed that cell, and r²SCAN's forces on it were too small to ask for a further step.\nThe energy to move one K from the grain to each site, without vibrations, so that a negative one attracts it. The learned potential PET-OMat picked and first relaxed these sites, and r²SCAN in the DFT code relaxed them further wherever its forces asked for that. A site's number names a place in that clean boundary, and is the same for every solute in this metal. Its count can take in other sites that are nearly alike.\n  Σ5(210) tilt, clean 1.42 J/m² at 0 K:\n    -2.01 eV, counted as 7.4 sites/nm² (in place of one Ni, 1.2 Å from site 3, 3 neighbours at 2.39–2.57 Å and the next at 2.83)\n    -1.99 eV, counted as 7.4 sites/nm² (in place of one Ni, 0.1 Å from site 3, 12 neighbours at 2.70–2.75 Å and the next at 3.46)\n    -1.97 eV, counted as 7.4 sites/nm² (in place of one Ni, 1.1 Å from site 3, 3 neighbours at 2.38–2.58 Å and the next at 2.85)\n    -1.79 eV, counted as 7.4 sites/nm² (interstitial, 13 neighbours at 2.62–2.89 Å and the next at 3.49)\n    Sites set aside, since the metal stayed rebuilt in the potential once the solute was gone: 2.\n  Σ9(221) tilt, clean 1.30 J/m² at 0 K:\n    -1.61 eV, counted as 11.0 sites/nm² (in place of one Ni, 0.5 Å from site 2, with like sites only 2.46 Å apart, 13 neighbours at 2.37–3.04 Å and the next at 3.25)\n    -1.03 eV, counted as 11.0 sites/nm² (in place of one Ni, 0.5 Å from site 3, with like sites only 2.46 Å apart, 13 neighbours at 2.48–2.93 Å and the next at 3.51)\n  Σ5(100) twist, clean 1.24 J/m² at 0 K:\n    -1.67 eV, counted as 26.4 sites/nm² (in place of one Ni, 0.3 Å from site 1, with like sites only 2.27 Å apart, 11 neighbours at 2.34–2.95 Å and the next at 3.19)\n    -1.58 eV, counted as 6.6 sites/nm² (in place of one Ni, 0.1 Å from site 2, 12 neighbours at 2.66–2.72 Å and the next at 3.37)\n    -1.49 eV, counted as 6.6 sites/nm² (in place of one Ni, 0.2 Å from site 4, 12 neighbours at 2.67–2.72 Å and the next at 3.38)\n    Sites set aside, since the metal stayed rebuilt in the potential once the solute was gone: 1.\nTo the three boundaries together, at 750 K and a quarter of a monolayer, the free energy of segregation is -1.94 eV. It would be -1.89 without the vibrations and thermal expansion, which are the learned potential's, on the structures that it relaxed.", "cells": [{"cell": "clean grain", "dft_version": "0.2.0", "k_mesh": [6, 6, 6], "energy_eV": -631290.782181443, "stress_GPa": [[-0.0694, 0.0, 0.0], [0.0, -0.0694, -0.0], [0.0, -0.0, -0.0694]], "total_site_moment_bohr_magnetons": 86.29, "start_made_by": "the ideal lattice", "start_angstrom": {"symbols": ["Ni", "Ni", "Ni", "Ni", "Ni", "Ni", "Ni", "Ni", "Ni", "Ni", "Ni", "Ni", "Ni", "Ni", "Ni", "Ni", "Ni", "Ni", "Ni", "Ni", "Ni", "Ni", "Ni", "Ni", "Ni", "Ni", "Ni", "Ni", "Ni", "Ni", "Ni", "Ni", "Ni", "Ni", "Ni", "Ni", "Ni", "Ni", "Ni", "Ni", "Ni", "Ni", "Ni", "Ni", "Ni", "Ni", "Ni", "Ni", "Ni", "Ni", "Ni", "Ni", "Ni", "Ni", "Ni", "Ni", "Ni", "Ni", "Ni", "Ni", "Ni", "Ni", "Ni", "Ni", "Ni", "Ni", "Ni", "Ni", "Ni", "Ni", "Ni", "Ni", "Ni", "Ni", "Ni", "Ni", "Ni", "Ni", "Ni", "Ni", "Ni", "Ni", "Ni", "Ni", "Ni", "Ni", "Ni", "Ni", "Ni", "Ni", "Ni", "Ni", "Ni", "Ni", "Ni", "Ni", "Ni", "Ni", "Ni", "Ni", "Ni", "Ni", "Ni", "Ni", "Ni", "Ni", "Ni", "Ni"], "cell": [[10.4352, 0.0, 0.0], [0.0, 10.4352, 0.0], [0.0, 0.0, 10.4352]], "positions": [[0.0, 0.0, 0.0], [0.0, 1.7392, 1.7392], [1.7392, 0.0, 1.7392], [1.7392, 1.7392, 0.0], [0.0, 0.0, 3.4784], [0.0, 1.7392, 5.2176], [1.7392, 0.0, 5.2176], [1.7392, 1.7392, 3.4784], [0.0, 0.0, 6.9568], [0.0, 1.7392, 8.696], [1.7392, 0.0, 8.696], [1.7392, 1.7392, 6.9568], [0.0, 3.4784, 0.0], [0.0, 5.2176, 1.7392], [1.7392, 3.4784, 1.7392], [1.7392, 5.2176, 0.0], [0.0, 3.4784, 3.4784], [0.0, 5.2176, 5.2176], [1.7392, 3.4784, 5.2176], [1.7392, 5.2176, 3.4784], [0.0, 3.4784, 6.9568], [0.0, 5.2176, 8.696], [1.7392, 3.4784, 8.696], [1.7392, 5.2176, 6.9568], [0.0, 6.9568, 0.0], [0.0, 8.696, 1.7392], [1.7392, 6.9568, 1.7392], [1.7392, 8.696, 0.0], [0.0, 6.9568, 3.4784], [0.0, 8.696, 5.2176], [1.7392, 6.9568, 5.2176], [1.7392, 8.696, 3.4784], [0.0, 6.9568, 6.9568], [0.0, 8.696, 8.696], [1.7392, 6.9568, 8.696], [1.7392, 8.696, 6.9568], [3.4784, 0.0, 0.0], [3.4784, 1.7392, 1.7392], [5.2176, 0.0, 1.7392], [5.2176, 1.7392, 0.0], [3.4784, 0.0, 3.4784], [3.4784, 1.7392, 5.2176], [5.2176, 0.0, 5.2176], [5.2176, 1.7392, 3.4784], [3.4784, 0.0, 6.9568], [3.4784, 1.7392, 8.696], [5.2176, 0.0, 8.696], [5.2176, 1.7392, 6.9568], [3.4784, 3.4784, 0.0], [3.4784, 5.2176, 1.7392], [5.2176, 3.4784, 1.7392], [5.2176, 5.2176, 0.0], [3.4784, 3.4784, 3.4784], [3.4784, 5.2176, 5.2176], [5.2176, 3.4784, 5.2176], [5.2176, 5.2176, 3.4784], [3.4784, 3.4784, 6.9568], [3.4784, 5.2176, 8.696], [5.2176, 3.4784, 8.696], [5.2176, 5.2176, 6.9568], [3.4784, 6.9568, 0.0], [3.4784, 8.696, 1.7392], [5.2176, 6.9568, 1.7392], [5.2176, 8.696, 0.0], [3.4784, 6.9568, 3.4784], [3.4784, 8.696, 5.2176], [5.2176, 6.9568, 5.2176], [5.2176, 8.696, 3.4784], [3.4784, 6.9568, 6.9568], [3.4784, 8.696, 8.696], [5.2176, 6.9568, 8.696], [5.2176, 8.696, 6.9568], [6.9568, 0.0, 0.0], [6.9568, 1.7392, 1.7392], [8.696, 0.0, 1.7392], [8.696, 1.7392, 0.0], [6.9568, 0.0, 3.4784], [6.9568, 1.7392, 5.2176], [8.696, 0.0, 5.2176], [8.696, 1.7392, 3.4784], [6.9568, 0.0, 6.9568], [6.9568, 1.7392, 8.696], [8.696, 0.0, 8.696], [8.696, 1.7392, 6.9568], [6.9568, 3.4784, 0.0], [6.9568, 5.2176, 1.7392], [8.696, 3.4784, 1.7392], [8.696, 5.2176, 0.0], [6.9568, 3.4784, 3.4784], [6.9568, 5.2176, 5.2176], [8.696, 3.4784, 5.2176], [8.696, 5.2176, 3.4784], [6.9568, 3.4784, 6.9568], [6.9568, 5.2176, 8.696], [8.696, 3.4784, 8.696], [8.696, 5.2176, 6.9568], [6.9568, 6.9568, 0.0], [6.9568, 8.696, 1.7392], [8.696, 6.9568, 1.7392], [8.696, 8.696, 0.0], [6.9568, 6.9568, 3.4784], [6.9568, 8.696, 5.2176], [8.696, 6.9568, 5.2176], [8.696, 8.696, 3.4784], [6.9568, 6.9568, 6.9568], [6.9568, 8.696, 8.696], [8.696, 6.9568, 8.696], [8.696, 8.696, 6.9568]]}, "relaxed_by_dft_angstrom": {"symbols": ["Ni", "Ni", "Ni", "Ni", "Ni", "Ni", "Ni", "Ni", "Ni", "Ni", "Ni", "Ni", "Ni", "Ni", "Ni", "Ni", "Ni", "Ni", "Ni", "Ni", "Ni", "Ni", "Ni", "Ni", "Ni", "Ni", "Ni", "Ni", "Ni", "Ni", "Ni", "Ni", "Ni", "Ni", "Ni", "Ni", "Ni", "Ni", "Ni", "Ni", "Ni", "Ni", "Ni", "Ni", "Ni", "Ni", "Ni", "Ni", "Ni", "Ni", "Ni", "Ni", "Ni", "Ni", "Ni", "Ni", "Ni", "Ni", "Ni", "Ni", "Ni", "Ni", "Ni", "Ni", "Ni", "Ni", "Ni", "Ni", "Ni", "Ni", "Ni", "Ni", "Ni", "Ni", "Ni", "Ni", "Ni", "Ni", "Ni", "Ni", "Ni", "Ni", "Ni", "Ni", "Ni", "Ni", "Ni", "Ni", "Ni", "Ni", "Ni", "Ni", "Ni", "Ni", "Ni", "Ni", "Ni", "Ni", "Ni", "Ni", "Ni", "Ni", "Ni", "Ni", "Ni", "Ni", "Ni", "Ni"], "cell": [[10.4352, 0.0, 0.0], [0.0, 10.4352, 0.0], [0.0, 0.0, 10.4352]], "positions": [[-0.0, -0.0, -0.0], [-0.0, 1.7392, 1.7392], [1.7392, -0.0, 1.7392], [1.7392, 1.7392, -0.0], [-0.0, -0.0, 3.4784], [-0.0, 1.7392, 5.2176], [1.7392, -0.0, 5.2176], [1.7392, 1.7392, 3.4784], [-0.0, -0.0, 6.9568], [-0.0, 1.7392, 8.696], [1.7392, -0.0, 8.696], [1.7392, 1.7392, 6.9568], [-0.0, 3.4784, -0.0], [-0.0, 5.2176, 1.7392], [1.7392, 3.4784, 1.7392], [1.7392, 5.2176, -0.0], [-0.0, 3.4784, 3.4784], [-0.0, 5.2176, 5.2176], [1.7392, 3.4784, 5.2176], [1.7392, 5.2176, 3.4784], [-0.0, 3.4784, 6.9568], [-0.0, 5.2176, 8.696], [1.7392, 3.4784, 8.696], [1.7392, 5.2176, 6.9568], [-0.0, 6.9568, -0.0], [-0.0, 8.696, 1.7392], [1.7392, 6.9568, 1.7392], [1.7392, 8.696, -0.0], [-0.0, 6.9568, 3.4784], [-0.0, 8.696, 5.2176], [1.7392, 6.9568, 5.2176], [1.7392, 8.696, 3.4784], [-0.0, 6.9568, 6.9568], [-0.0, 8.696, 8.696], [1.7392, 6.9568, 8.696], [1.7392, 8.696, 6.9568], [3.4784, -0.0, -0.0], [3.4784, 1.7392, 1.7392], [5.2176, -0.0, 1.7392], [5.2176, 1.7392, -0.0], [3.4784, -0.0, 3.4784], [3.4784, 1.7392, 5.2176], [5.2176, -0.0, 5.2176], [5.2176, 1.7392, 3.4784], [3.4784, -0.0, 6.9568], [3.4784, 1.7392, 8.696], [5.2176, -0.0, 8.696], [5.2176, 1.7392, 6.9568], [3.4784, 3.4784, -0.0], [3.4784, 5.2176, 1.7392], [5.2176, 3.4784, 1.7392], [5.2176, 5.2176, -0.0], [3.4784, 3.4784, 3.4784], [3.4784, 5.2176, 5.2176], [5.2176, 3.4784, 5.2176], [5.2176, 5.2176, 3.4784], [3.4784, 3.4784, 6.9568], [3.4784, 5.2176, 8.696], [5.2176, 3.4784, 8.696], [5.2176, 5.2176, 6.9568], [3.4784, 6.9568, -0.0], [3.4784, 8.696, 1.7392], [5.2176, 6.9568, 1.7392], [5.2176, 8.696, -0.0], [3.4784, 6.9568, 3.4784], [3.4784, 8.696, 5.2176], [5.2176, 6.9568, 5.2176], [5.2176, 8.696, 3.4784], [3.4784, 6.9568, 6.9568], [3.4784, 8.696, 8.696], [5.2176, 6.9568, 8.696], [5.2176, 8.696, 6.9568], [6.9568, -0.0, -0.0], [6.9568, 1.7392, 1.7392], [8.696, -0.0, 1.7392], [8.696, 1.7392, -0.0], [6.9568, -0.0, 3.4784], [6.9568, 1.7392, 5.2176], [8.696, -0.0, 5.2176], [8.696, 1.7392, 3.4784], [6.9568, -0.0, 6.9568], [6.9568, 1.7392, 8.696], [8.696, -0.0, 8.696], [8.696, 1.7392, 6.9568], [6.9568, 3.4784, -0.0], [6.9568, 5.2176, 1.7392], [8.696, 3.4784, 1.7392], [8.696, 5.2176, -0.0], [6.9568, 3.4784, 3.4784], [6.9568, 5.2176, 5.2176], [8.696, 3.4784, 5.2176], [8.696, 5.2176, 3.4784], [6.9568, 3.4784, 6.9568], [6.9568, 5.2176, 8.696], [8.696, 3.4784, 8.696], [8.696, 5.2176, 6.9568], [6.9568, 6.9568, -0.0], [6.9568, 8.696, 1.7392], [8.696, 6.9568, 1.7392], [8.696, 8.696, -0.0], [6.9568, 6.9568, 3.4784], [6.9568, 8.696, 5.2176], [8.696, 6.9568, 5.2176], [8.696, 8.696, 3.4784], [6.9568, 6.9568, 6.9568], [6.9568, 8.696, 8.696], [8.696, 6.9568, 8.696], [8.696, 8.696, 6.9568]]}}, {"cell": "grain with one K", "site": "in place of one Ni, 12 neighbours at 2.59 Å and the next at 3.46", "energy_from_the_grain_eV": 0.0, "dft_version": "0.2.0", "k_mesh": [6, 6, 6], "energy_eV": -626982.374421887, "stress_GPa": [[-2.6146, 0.0, -0.0], [0.0, -2.6146, -0.0], [-0.0, -0.0, -2.6146]], "total_site_moment_bohr_magnetons": 84.44, "start_made_by": "relaxation in the learned potential PET-OMat", "start_angstrom": {"symbols": ["K", "Ni", "Ni", "Ni", "Ni", "Ni", "Ni", "Ni", "Ni", "Ni", "Ni", "Ni", "Ni", "Ni", "Ni", "Ni", "Ni", "Ni", "Ni", "Ni", "Ni", "Ni", "Ni", "Ni", "Ni", "Ni", "Ni", "Ni", "Ni", "Ni", "Ni", "Ni", "Ni", "Ni", "Ni", "Ni", "Ni", "Ni", "Ni", "Ni", "Ni", "Ni", "Ni", "Ni", "Ni", "Ni", "Ni", "Ni", "Ni", "Ni", "Ni", "Ni", "Ni", "Ni", "Ni", "Ni", "Ni", "Ni", "Ni", "Ni", "Ni", "Ni", "Ni", "Ni", "Ni", "Ni", "Ni", "Ni", "Ni", "Ni", "Ni", "Ni", "Ni", "Ni", "Ni", "Ni", "Ni", "Ni", "Ni", "Ni", "Ni", "Ni", "Ni", "Ni", "Ni", "Ni", "Ni", "Ni", "Ni", "Ni", "Ni", "Ni", "Ni", "Ni", "Ni", "Ni", "Ni", "Ni", "Ni", "Ni", "Ni", "Ni", "Ni", "Ni", "Ni", "Ni", "Ni", "Ni"], "cell": [[10.4352, 0.0, 0.0], [0.0, 10.4352, 0.0], [0.0, 0.0, 10.4352]], "positions": [[0.001142, 0.002503, 0.005775], [0.001142, 1.837315, 1.840587], [1.835954, 0.002503, 1.840587], [1.835954, 1.837315, 0.005775], [0.001142, 0.002503, 3.464874], [0.001142, 1.741681, 5.223375], [1.740319, 0.002503, 5.223375], [1.752914, 1.754276, 3.502946], [0.001142, 0.002503, 6.981876], [0.001142, 1.837315, 8.606163], [1.835954, 0.002503, 8.606163], [1.752914, 1.754276, 6.943804], [0.001142, 3.461602, 0.005775], [0.001142, 5.220103, 1.744952], [1.752914, 3.499675, 1.757548], [1.740319, 5.220103, 0.005775], [0.001142, 3.515385, 3.518657], [0.001142, 5.220103, 5.223375], [1.750542, 3.487208, 5.223375], [1.750542, 5.220103, 3.49048], [0.001142, 3.515385, 6.928093], [0.001142, 5.220103, 8.701798], [1.752914, 3.499675, 8.689202], [1.750542, 5.220103, 6.95627], [0.001142, 6.978605, 0.005775], [0.001142, 8.602891, 1.840587], [1.752914, 6.940532, 1.757548], [1.835954, 8.602891, 0.005775], [0.001142, 6.924821, 3.518657], [0.001142, 8.698526, 5.223375], [1.750542, 6.952998, 5.223375], [1.752914, 8.685931, 3.502946], [0.001142, 6.924821, 6.928093], [0.001142, 8.602891, 8.606163], [1.752914, 6.940532, 8.689202], [1.752914, 8.685931, 6.943804], [3.46024, 0.002503, 0.005775], [3.498313, 1.754276, 1.757548], [5.218742, 0.002503, 1.744952], [5.218742, 1.741681, 0.005775], [3.514024, 0.002503, 3.518657], [3.485846, 1.751904, 5.223375], [5.218742, 0.002503, 5.223375], [5.218742, 1.751904, 3.49048], [3.514024, 0.002503, 6.928093], [3.498313, 1.754276, 8.689202], [5.218742, 0.002503, 8.701798], [5.218742, 1.751904, 6.95627], [3.514024, 3.515385, 0.005775], [3.485846, 5.220103, 1.755176], [5.218742, 3.487208, 1.755176], [5.218742, 5.220103, 0.005775], [3.485124, 3.486486, 3.489757], [3.48509, 5.220103, 5.223375], [5.218742, 3.486452, 5.223375], [5.218742, 5.220103, 3.489723], [3.485124, 3.486486, 6.956993], [3.485846, 5.220103, 8.691574], [5.218742, 3.487208, 8.691574], [5.218742, 5.220103, 6.957027], [3.514024, 6.924821, 0.005775], [3.498313, 8.685931, 1.757548], [5.218742, 6.952998, 1.755176], [5.218742, 8.698526, 0.005775], [3.485124, 6.953721, 3.489757], [3.485846, 8.688303, 5.223375], [5.218742, 6.953755, 5.223375], [5.218742, 8.688303, 3.49048], [3.485124, 6.953721, 6.956993], [3.498313, 8.685931, 8.689202], [5.218742, 6.952998, 8.691574], [5.218742, 8.688303, 6.95627], [6.977243, 0.002503, 0.005775], [6.93917, 1.754276, 1.757548], [8.601529, 0.002503, 1.840587], [8.601529, 1.837315, 0.005775], [6.92346, 0.002503, 3.518657], [6.951637, 1.751904, 5.223375], [8.697164, 0.002503, 5.223375], [8.684569, 1.754276, 3.502946], [6.92346, 0.002503, 6.928093], [6.93917, 1.754276, 8.689202], [8.601529, 0.002503, 8.606163], [8.684569, 1.754276, 6.943804], [6.92346, 3.515385, 0.005775], [6.951637, 5.220103, 1.755176], [8.684569, 3.499675, 1.757548], [8.697164, 5.220103, 0.005775], [6.952359, 3.486486, 3.489757], [6.952393, 5.220103, 5.223375], [8.686941, 3.487208, 5.223375], [8.686941, 5.220103, 3.49048], [6.952359, 3.486486, 6.956993], [6.951637, 5.220103, 8.691574], [8.684569, 3.499675, 8.689202], [8.686941, 5.220103, 6.95627], [6.92346, 6.924821, 0.005775], [6.93917, 8.685931, 1.757548], [8.684569, 6.940532, 1.757548], [8.601529, 8.602891, 0.005775], [6.952359, 6.953721, 3.489757], [6.951637, 8.688303, 5.223375], [8.686941, 6.952998, 5.223375], [8.684569, 8.685931, 3.502946], [6.952359, 6.953721, 6.956993], [6.93917, 8.685931, 8.689202], [8.684569, 6.940532, 8.689202], [8.684569, 8.685931, 6.943804]]}, "relaxed_by_dft_angstrom": {"symbols": ["K", "Ni", "Ni", "Ni", "Ni", "Ni", "Ni", "Ni", "Ni", "Ni", "Ni", "Ni", "Ni", "Ni", "Ni", "Ni", "Ni", "Ni", "Ni", "Ni", "Ni", "Ni", "Ni", "Ni", "Ni", "Ni", "Ni", "Ni", "Ni", "Ni", "Ni", "Ni", "Ni", "Ni", "Ni", "Ni", "Ni", "Ni", "Ni", "Ni", "Ni", "Ni", "Ni", "Ni", "Ni", "Ni", "Ni", "Ni", "Ni", "Ni", "Ni", "Ni", "Ni", "Ni", "Ni", "Ni", "Ni", "Ni", "Ni", "Ni", "Ni", "Ni", "Ni", "Ni", "Ni", "Ni", "Ni", "Ni", "Ni", "Ni", "Ni", "Ni", "Ni", "Ni", "Ni", "Ni", "Ni", "Ni", "Ni", "Ni", "Ni", "Ni", "Ni", "Ni", "Ni", "Ni", "Ni", "Ni", "Ni", "Ni", "Ni", "Ni", "Ni", "Ni", "Ni", "Ni", "Ni", "Ni", "Ni", "Ni", "Ni", "Ni", "Ni", "Ni", "Ni", "Ni", "Ni", "Ni"], "cell": [[10.4352, 0.0, 0.0], [0.0, 10.4352, 0.0], [0.0, 0.0, 10.4352]], "positions": [[0.001142, 0.002503, 0.005775], [0.001142, 1.837315, 1.840587], [1.835954, 0.002503, 1.840587], [1.835954, 1.837315, 0.005775], [0.001142, 0.002503, 3.464874], [0.001142, 1.741681, 5.223375], [1.740319, 0.002503, 5.223375], [1.752914, 1.754276, 3.502946], [0.001142, 0.002503, 6.981876], [0.001142, 1.837315, 8.606163], [1.835954, 0.002503, 8.606163], [1.752914, 1.754276, 6.943804], [0.001142, 3.461602, 0.005775], [0.001142, 5.220103, 1.744952], [1.752914, 3.499675, 1.757548], [1.740319, 5.220103, 0.005775], [0.001142, 3.515385, 3.518657], [0.001142, 5.220103, 5.223375], [1.750542, 3.487208, 5.223375], [1.750542, 5.220103, 3.49048], [0.001142, 3.515385, 6.928093], [0.001142, 5.220103, 8.701798], [1.752914, 3.499675, 8.689202], [1.750542, 5.220103, 6.95627], [0.001142, 6.978605, 0.005775], [0.001142, 8.602891, 1.840587], [1.752914, 6.940532, 1.757548], [1.835954, 8.602891, 0.005775], [0.001142, 6.924821, 3.518657], [0.001142, 8.698526, 5.223375], [1.750542, 6.952998, 5.223375], [1.752914, 8.685931, 3.502946], [0.001142, 6.924821, 6.928093], [0.001142, 8.602891, 8.606163], [1.752914, 6.940532, 8.689202], [1.752914, 8.685931, 6.943804], [3.46024, 0.002503, 0.005775], [3.498313, 1.754276, 1.757548], [5.218742, 0.002503, 1.744952], [5.218742, 1.741681, 0.005775], [3.514024, 0.002503, 3.518657], [3.485847, 1.751904, 5.223375], [5.218742, 0.002503, 5.223375], [5.218742, 1.751904, 3.49048], [3.514024, 0.002503, 6.928093], [3.498313, 1.754276, 8.689202], [5.218742, 0.002503, 8.701798], [5.218742, 1.751904, 6.95627], [3.514024, 3.515385, 0.005775], [3.485847, 5.220103, 1.755176], [5.218742, 3.487208, 1.755176], [5.218742, 5.220103, 0.005775], [3.485124, 3.486486, 3.489757], [3.48509, 5.220103, 5.223375], [5.218742, 3.486452, 5.223375], [5.218742, 5.220103, 3.489723], [3.485124, 3.486486, 6.956993], [3.485847, 5.220103, 8.691574], [5.218742, 3.487208, 8.691574], [5.218742, 5.220103, 6.957027], [3.514024, 6.924821, 0.005775], [3.498313, 8.685931, 1.757548], [5.218742, 6.952998, 1.755176], [5.218742, 8.698526, 0.005775], [3.485124, 6.953721, 3.489757], [3.485847, 8.688303, 5.223375], [5.218742, 6.953755, 5.223375], [5.218742, 8.688303, 3.49048], [3.485124, 6.953721, 6.956993], [3.498313, 8.685931, 8.689202], [5.218742, 6.952998, 8.691574], [5.218742, 8.688303, 6.95627], [6.977243, 0.002503, 0.005775], [6.93917, 1.754276, 1.757548], [8.60153, 0.002503, 1.840587], [8.60153, 1.837315, 0.005775], [6.92346, 0.002503, 3.518657], [6.951637, 1.751904, 5.223375], [8.697164, 0.002503, 5.223375], [8.684569, 1.754276, 3.502946], [6.92346, 0.002503, 6.928093], [6.93917, 1.754276, 8.689202], [8.60153, 0.002503, 8.606163], [8.684569, 1.754276, 6.943804], [6.92346, 3.515385, 0.005775], [6.951637, 5.220103, 1.755176], [8.684569, 3.499675, 1.757548], [8.697164, 5.220103, 0.005775], [6.952359, 3.486486, 3.489757], [6.952393, 5.220103, 5.223375], [8.686941, 3.487208, 5.223375], [8.686941, 5.220103, 3.49048], [6.952359, 3.486486, 6.956993], [6.951637, 5.220103, 8.691574], [8.684569, 3.499675, 8.689202], [8.686941, 5.220103, 6.95627], [6.92346, 6.924821, 0.005775], [6.93917, 8.685931, 1.757548], [8.684569, 6.940532, 1.757548], [8.60153, 8.602891, 0.005775], [6.952359, 6.953721, 3.489757], [6.951637, 8.688303, 5.223375], [8.686941, 6.952998, 5.223375], [8.684569, 8.685931, 3.502946], [6.952359, 6.953721, 6.956993], [6.93917, 8.685931, 8.689202], [8.684569, 6.940532, 8.689202], [8.684569, 8.685931, 6.943804]]}}, {"cell": "clean Σ5(210) tilt boundary", "dft_version": "0.2.0", "k_mesh": [5, 4, 2], "energy_eV": -514375.4687607335, "stress_GPa": [[2.1371, 0.0001, -0.1348], [0.0001, 3.2277, -0.0637], [-0.1348, -0.0637, -0.5934]], "total_site_moment_bohr_magnetons": 72.12, "start_made_by": "relaxation in the learned potential PET-OMat", "start_angstrom": {"symbols": ["Ni", "Ni", "Ni", "Ni", "Ni", "Ni", "Ni", "Ni", "Ni", "Ni", "Ni", "Ni", "Ni", "Ni", "Ni", "Ni", "Ni", "Ni", "Ni", "Ni", "Ni", "Ni", "Ni", "Ni", "Ni", "Ni", "Ni", "Ni", "Ni", "Ni", "Ni", "Ni", "Ni", "Ni", "Ni", "Ni", "Ni", "Ni", "Ni", "Ni", "Ni", "Ni", "Ni", "Ni", "Ni", "Ni", "Ni", "Ni", "Ni", "Ni", "Ni", "Ni", "Ni", "Ni", "Ni", "Ni", "Ni", "Ni", "Ni", "Ni", "Ni", "Ni", "Ni", "Ni", "Ni", "Ni", "Ni", "Ni", "Ni", "Ni", "Ni", "Ni", "Ni", "Ni", "Ni", "Ni", "Ni", "Ni", "Ni", "Ni", "Ni", "Ni", "Ni", "Ni", "Ni", "Ni", "Ni", "Ni"], "cell": [[6.9568, 0.0, 0.0], [0.0, 7.777939, -0.0], [-0.028987, 1.490772, 17.769768]], "positions": [[1.725689, 1.976491, 14.00694], [3.465594, 3.524766, 14.529342], [1.725414, 5.067471, 15.390601], [1.724205, 2.766764, 16.230009], [3.46329, 4.294978, 16.908952], [6.940482, 1.99427, 17.748361], [1.750888, 2.046204, 0.839851], [3.490792, 3.594479, 1.362253], [3.485547, 1.214253, 2.464736], [1.741833, 2.018969, 4.109696], [1.741341, 7.460923, 3.548519], [6.948535, 8.245686, 12.904457], [1.735941, 1.999016, 11.820674], [3.474649, 3.552001, 11.259497], [3.475516, 1.204352, 10.425096], [1.737266, 2.798121, 9.601908], [1.737673, 8.230225, 8.861344], [3.477462, 2.002513, 8.084547], [1.73902, 3.568457, 7.284646], [1.739609, 1.229714, 6.507849], [3.479215, 2.772849, 5.767285], [3.480165, 0.477648, 4.944097], [3.464889, 5.86546, 14.00694], [5.204794, 7.413736, 14.529342], [3.464614, 8.956441, 15.390601], [3.463405, 6.655733, 16.230009], [5.20249, 8.183947, 16.908952], [1.722882, 5.88324, 17.748361], [3.490088, 5.935173, 0.839851], [5.229992, 7.483448, 1.362253], [5.224747, 5.103223, 2.464736], [3.481033, 5.907939, 4.109696], [3.480541, 3.571954, 3.548519], [1.730935, 4.356716, 12.904457], [3.475141, 5.887986, 11.820674], [5.213849, 7.44097, 11.259497], [5.214716, 5.093322, 10.425096], [3.476466, 6.68709, 9.601908], [3.476873, 4.341256, 8.861344], [5.216662, 5.891482, 8.084547], [3.47822, 7.457426, 7.284646], [3.478809, 5.118683, 6.507849], [5.218415, 6.661819, 5.767285], [5.219365, 4.366617, 4.944097], [5.204089, 1.976491, 14.00694], [6.943994, 3.524766, 14.529342], [5.203814, 5.067471, 15.390601], [5.202605, 2.766764, 16.230009], [6.94169, 4.294978, 16.908952], [3.462082, 1.99427, 17.748361], [5.229288, 2.046204, 0.839851], [6.969192, 3.594479, 1.362253], [6.963947, 1.214253, 2.464736], [5.220233, 2.018969, 4.109696], [5.219741, 7.460923, 3.548519], [3.470135, 8.245686, 12.904457], [5.214341, 1.999016, 11.820674], [6.953049, 3.552001, 11.259497], [6.953916, 1.204352, 10.425096], [5.215666, 2.798121, 9.601908], [5.216073, 8.230225, 8.861344], [6.955862, 2.002513, 8.084547], [5.21742, 3.568457, 7.284646], [5.218009, 1.229714, 6.507849], [6.957615, 2.772849, 5.767285], [6.958565, 0.477648, 4.944097], [6.943289, 5.86546, 14.00694], [1.726394, 7.413736, 14.529342], [6.943014, 8.956441, 15.390601], [6.941805, 6.655733, 16.230009], [1.72409, 8.183947, 16.908952], [5.201282, 5.88324, 17.748361], [6.968488, 5.935173, 0.839851], [1.751592, 7.483448, 1.362253], [1.746347, 5.103223, 2.464736], [6.959433, 5.907939, 4.109696], [6.958941, 3.571954, 3.548519], [5.209335, 4.356716, 12.904457], [6.953541, 5.887986, 11.820674], [1.735449, 7.44097, 11.259497], [1.736316, 5.093322, 10.425096], [6.954866, 6.68709, 9.601908], [6.955273, 4.341256, 8.861344], [1.738262, 5.891482, 8.084547], [6.95662, 7.457426, 7.284646], [6.957209, 5.118683, 6.507849], [1.740015, 6.661819, 5.767285], [1.740965, 4.366617, 4.944097]]}, "relaxed_by_dft_angstrom": {"symbols": ["Ni", "Ni", "Ni", "Ni", "Ni", "Ni", "Ni", "Ni", "Ni", "Ni", "Ni", "Ni", "Ni", "Ni", "Ni", "Ni", "Ni", "Ni", "Ni", "Ni", "Ni", "Ni", "Ni", "Ni", "Ni", "Ni", "Ni", "Ni", "Ni", "Ni", "Ni", "Ni", "Ni", "Ni", "Ni", "Ni", "Ni", "Ni", "Ni", "Ni", "Ni", "Ni", "Ni", "Ni", "Ni", "Ni", "Ni", "Ni", "Ni", "Ni", "Ni", "Ni", "Ni", "Ni", "Ni", "Ni", "Ni", "Ni", "Ni", "Ni", "Ni", "Ni", "Ni", "Ni", "Ni", "Ni", "Ni", "Ni", "Ni", "Ni", "Ni", "Ni", "Ni", "Ni", "Ni", "Ni", "Ni", "Ni", "Ni", "Ni", "Ni", "Ni", "Ni", "Ni", "Ni", "Ni", "Ni", "Ni"], "cell": [[6.9568, 0.0, 0.0], [0.0, 7.777939, 0.0], [-0.028987, 1.490772, 17.769768]], "positions": [[1.725985, 1.972552, 14.000252], [3.465675, 3.532944, 14.53777], [1.725301, 5.07047, 15.395501], [1.724402, 2.764962, 16.223142], [3.463093, 4.296779, 16.915819], [6.940594, 1.991271, 17.74346], [1.750807, 2.038026, 0.831423], [3.490496, 3.598417, 1.368941], [3.485881, 1.221099, 2.466996], [1.742325, 2.009432, 4.12137], [1.741879, 7.462393, 3.549347], [6.948201, 8.238841, 12.902197], [1.735403, 1.997546, 11.819846], [3.474157, 3.561537, 11.247823], [3.475233, 1.210341, 10.416541], [1.736974, 2.797215, 9.600503], [1.737571, 8.229402, 8.856808], [3.477402, 2.004237, 8.085435], [1.739079, 3.566733, 7.283758], [1.739711, 1.230537, 6.512385], [3.479508, 2.773755, 5.76869], [3.480449, 0.471659, 4.952652], [3.465185, 5.861522, 14.000252], [5.204875, 7.421913, 14.53777], [3.464501, 8.95944, 15.395501], [3.463602, 6.653932, 16.223142], [5.202293, 8.185749, 16.915819], [1.722994, 5.880241, 17.74346], [3.490007, 5.926995, 0.831423], [5.229696, 7.487387, 1.368941], [5.225081, 5.110068, 2.466996], [3.481525, 5.898402, 4.12137], [3.481079, 3.573424, 3.549347], [1.730601, 4.349871, 12.902197], [3.474603, 5.886515, 11.819846], [5.213357, 7.450507, 11.247823], [5.214433, 5.09931, 10.416541], [3.476174, 6.686184, 9.600503], [3.476771, 4.340433, 8.856808], [5.216602, 5.893207, 8.085435], [3.478279, 7.455702, 7.283758], [3.478911, 5.119506, 6.512385], [5.218708, 6.662724, 5.76869], [5.219649, 4.360629, 4.952652], [5.204385, 1.972552, 14.000252], [6.944075, 3.532944, 14.53777], [5.203701, 5.07047, 15.395501], [5.202802, 2.764962, 16.223142], [6.941493, 4.296779, 16.915819], [3.462194, 1.991271, 17.74346], [5.229207, 2.038026, 0.831423], [6.968896, 3.598417, 1.368941], [6.964281, 1.221099, 2.466996], [5.220725, 2.009432, 4.12137], [5.220279, 7.462393, 3.549347], [3.469801, 8.238841, 12.902197], [5.213803, 1.997546, 11.819846], [6.952557, 3.561537, 11.247823], [6.953633, 1.210341, 10.416541], [5.215374, 2.797215, 9.600503], [5.215971, 8.229402, 8.856808], [6.955802, 2.004237, 8.085435], [5.217479, 3.566733, 7.283758], [5.218111, 1.230537, 6.512385], [6.957908, 2.773755, 5.76869], [6.958849, 0.471659, 4.952652], [6.943585, 5.861522, 14.000252], [1.726475, 7.421913, 14.53777], [6.942901, 8.95944, 15.395501], [6.942002, 6.653932, 16.223142], [1.723893, 8.185749, 16.915819], [5.201394, 5.880241, 17.74346], [6.968407, 5.926995, 0.831423], [1.751296, 7.487387, 1.368941], [1.746681, 5.110068, 2.466996], [6.959925, 5.898402, 4.12137], [6.959479, 3.573424, 3.549347], [5.209001, 4.349871, 12.902197], [6.953003, 5.886515, 11.819846], [1.734957, 7.450507, 11.247823], [1.736033, 5.09931, 10.416541], [6.954574, 6.686184, 9.600503], [6.955171, 4.340433, 8.856808], [1.738202, 5.893207, 8.085435], [6.956679, 7.455702, 7.283758], [6.957311, 5.119506, 6.512385], [1.740308, 6.662724, 5.76869], [1.741249, 4.360629, 4.952652]]}}, {"cell": "Σ5(210) tilt boundary with one K", "site": "in place of one Ni, 1.2 Å from site 3, 3 neighbours at 2.39–2.57 Å and the next at 2.83", "energy_from_the_grain_eV": -2.015, "dft_version": "0.2.0", "k_mesh": [5, 4, 2], "energy_eV": -510068.9333217103, "stress_GPa": [[-1.609, 0.0022, -0.141], [0.0022, -0.4418, 1.0903], [-0.141, 1.0903, -5.3865]], "total_site_moment_bohr_magnetons": 69.58, "start_made_by": "relaxation in the learned potential PET-OMat", "start_angstrom": {"symbols": ["Ni", "Ni", "Ni", "Ni", "Ni", "Ni", "Ni", "Ni", "Ni", "Ni", "Ni", "Ni", "Ni", "Ni", "Ni", "Ni", "Ni", "Ni", "Ni", "Ni", "Ni", "Ni", "Ni", "Ni", "Ni", "Ni", "Ni", "Ni", "Ni", "Ni", "Ni", "Ni", "Ni", "Ni", "Ni", "Ni", "Ni", "Ni", "Ni", "Ni", "Ni", "Ni", "Ni", "Ni", "Ni", "Ni", "Ni", "Ni", "Ni", "Ni", "Ni", "Ni", "Ni", "Ni", "Ni", "Ni", "Ni", "Ni", "Ni", "Ni", "Ni", "Ni", "Ni", "Ni", "Ni", "Ni", "Ni", "Ni", "Ni", "Ni", "Ni", "Ni", "Ni", "Ni", "Ni", "Ni", "Ni", "Ni", "K", "Ni", "Ni", "Ni", "Ni", "Ni", "Ni", "Ni", "Ni", "Ni"], "cell": [[6.9568, 0.0, 0.0], [0.0, 7.777939, 0.0], [-0.028987, 1.490772, 17.769768]], "positions": [[1.743353, 1.62785, 14.066774], [3.466118, 3.220651, 14.576039], [1.773118, 4.72955, 15.484], [1.751338, 2.432212, 16.311954], [3.463502, 3.976033, 17.00663], [6.941292, 1.708001, 17.805815], [1.74731, 1.76614, 0.873682], [3.491138, 3.312256, 1.438319], [3.485101, 1.088183, 2.463272], [1.746223, 2.166842, 3.997457], [1.744089, 7.61716, 3.580754], [6.945859, 10.133162, 12.72707], [2.085561, 2.055233, 11.84378], [3.472187, 3.791795, 11.093967], [3.473813, 1.450434, 10.099398], [1.708839, 2.987158, 9.577433], [1.695656, 8.427247, 8.726721], [3.477788, 2.2117, 7.948887], [1.730443, 3.744376, 7.243596], [1.734926, 1.413519, 6.423907], [3.479622, 2.943241, 5.707093], [3.481076, 0.639117, 4.924592], [3.465648, 5.572076, 14.020455], [5.158531, 7.073412, 14.73916], [3.464741, 8.645854, 15.50471], [3.464539, 6.318314, 16.32257], [5.208515, 7.876958, 17.01265], [1.719461, 5.585769, 17.81248], [3.48976, 5.653939, 0.884749], [5.24701, 7.205955, 1.445878], [5.238907, 4.995975, 2.472417], [3.482125, 6.053044, 4.030679], [3.481786, 3.751553, 3.560556], [1.789581, 4.177355, 12.930142], [3.475623, 5.992341, 11.825879], [4.963478, 7.667427, 10.965874], [5.23019, 5.31606, 10.379995], [3.475789, 6.79367, 9.441435], [3.47724, 4.498231, 8.776976], [5.242566, 6.070027, 8.033677], [3.478489, 7.641778, 7.217784], [3.479084, 5.295875, 6.471018], [5.215064, 6.818391, 5.738748], [5.212307, 4.523715, 4.93973], [5.18922, 1.627764, 14.067754], [6.943406, 3.148199, 14.852502], [5.156354, 4.729754, 15.484491], [5.177223, 2.43269, 16.312484], [6.94169, 4.013173, 17.036284], [3.462979, 1.690872, 17.831884], [5.232725, 1.766224, 0.874678], [6.969947, 3.32417, 1.470669], [6.964266, 1.088557, 2.467563], [5.218216, 2.166922, 3.99712], [5.219691, 7.617442, 3.58013], [3.467651, 8.038454, 13.036366], [4.851964, 2.053739, 11.84619], [6.953035, 3.919196, 11.120006], [6.953995, 1.444981, 10.417761], [5.242315, 2.986142, 9.5798], [5.257732, 8.428089, 8.727603], [6.955347, 2.200105, 8.031981], [5.226031, 3.744429, 7.24408], [5.223461, 1.413582, 6.423906], [6.957729, 2.934571, 5.738884], [6.959262, 0.637398, 4.925133], [6.943808, 5.283911, 14.103059], [1.772581, 7.073476, 14.741797], [6.943481, 8.610806, 15.482571], [6.942621, 6.317427, 16.245978], [1.718552, 7.877114, 17.0134], [5.206418, 5.58569, 17.812907], [6.968721, 5.64575, 0.840688], [1.735507, 7.206674, 1.446177], [1.731802, 4.997054, 2.472885], [6.960241, 6.054177, 4.038505], [6.960397, 3.743519, 3.598597], [5.146081, 4.179485, 12.929006], [6.951304, 7.14413, 12.543738], [1.985232, 7.666419, 10.966374], [1.720328, 5.31641, 10.379705], [6.954784, 6.884649, 9.596792], [6.954844, 4.548373, 8.804873], [1.711824, 6.069423, 8.033668], [6.956211, 7.628137, 7.217062], [6.957245, 5.289065, 6.448741], [1.743621, 6.818539, 5.739326], [1.749483, 4.524037, 4.939819]]}, "relaxed_by_dft_angstrom": {"symbols": ["Ni", "Ni", "Ni", "Ni", "Ni", "Ni", "Ni", "Ni", "Ni", "Ni", "Ni", "Ni", "Ni", "Ni", "Ni", "Ni", "Ni", "Ni", "Ni", "Ni", "Ni", "Ni", "Ni", "Ni", "Ni", "Ni", "Ni", "Ni", "Ni", "Ni", "Ni", "Ni", "Ni", "Ni", "Ni", "Ni", "Ni", "Ni", "Ni", "Ni", "Ni", "Ni", "Ni", "Ni", "Ni", "Ni", "Ni", "Ni", "Ni", "Ni", "Ni", "Ni", "Ni", "Ni", "Ni", "Ni", "Ni", "Ni", "Ni", "Ni", "Ni", "Ni", "Ni", "Ni", "Ni", "Ni", "Ni", "Ni", "Ni", "Ni", "Ni", "Ni", "Ni", "Ni", "Ni", "Ni", "Ni", "Ni", "K", "Ni", "Ni", "Ni", "Ni", "Ni", "Ni", "Ni", "Ni", "Ni"], "cell": [[6.9568, 0.0, 0.0], [0.0, 7.777939, 0.0], [-0.028987, 1.490772, 17.769768]], "positions": [[1.764473, 1.68855, 14.068312], [3.465379, 3.266084, 14.609968], [1.766101, 4.778231, 15.482436], [1.746394, 2.473161, 16.318811], [3.462934, 4.015359, 16.999507], [6.940475, 1.745866, 17.803011], [1.745933, 1.81359, 0.879705], [3.490923, 3.358887, 1.421159], [3.485205, 1.117606, 2.468198], [1.745597, 2.127629, 4.024608], [1.745266, 7.581855, 3.572749], [6.948072, 10.167848, 12.761011], [2.027097, 2.028074, 11.799872], [3.473644, 3.733479, 11.120065], [3.474694, 1.410448, 10.123621], [1.716511, 2.963307, 9.560721], [1.697185, 8.400481, 8.740492], [3.477824, 2.183536, 7.959102], [1.731518, 3.720541, 7.239927], [1.73661, 1.385085, 6.433813], [3.479756, 2.917942, 5.712412], [3.480867, 0.608581, 4.924408], [3.464899, 5.608502, 14.026348], [5.146293, 7.116031, 14.731404], [3.464873, 8.685267, 15.502273], [3.463503, 6.360267, 16.327983], [5.209925, 7.913802, 17.000722], [1.716457, 5.628098, 17.809149], [3.489614, 5.702524, 0.882415], [5.245977, 7.246854, 1.430356], [5.235604, 5.020056, 2.473054], [3.481812, 6.013711, 4.047542], [3.48179, 3.710928, 3.554737], [1.80005, 4.15907, 12.939241], [3.475382, 5.954224, 11.821193], [4.970168, 7.617358, 10.983304], [5.226648, 5.27491, 10.377323], [3.476581, 6.776793, 9.449705], [3.477078, 4.479328, 8.782498], [5.238833, 6.043214, 8.033769], [3.478477, 7.614309, 7.222692], [3.479146, 5.269598, 6.471491], [5.215862, 6.794742, 5.739653], [5.213738, 4.495282, 4.933035], [5.16787, 1.688995, 14.067669], [6.942455, 3.183842, 14.849727], [5.162353, 4.77887, 15.482984], [5.180267, 2.473309, 16.318804], [6.941038, 4.042975, 17.036113], [3.46231, 1.734733, 17.828395], [5.233512, 1.813509, 0.880146], [6.969291, 3.369155, 1.452943], [6.963833, 1.113887, 2.473031], [5.218058, 2.127663, 4.024557], [5.218363, 7.581985, 3.572523], [3.467887, 8.065593, 13.021808], [4.91612, 2.027112, 11.800043], [6.953779, 3.853793, 11.108519], [6.954017, 1.414122, 10.404696], [5.235559, 2.96292, 9.561724], [5.256637, 8.400772, 8.741245], [6.955808, 2.168313, 8.027974], [5.225296, 3.720526, 7.240108], [5.221796, 1.385015, 6.434017], [6.957953, 2.910861, 5.739282], [6.95918, 0.606446, 4.924222], [6.9435, 5.324143, 14.107304], [1.783932, 7.116097, 14.733431], [6.942734, 8.654074, 15.463111], [6.941913, 6.357507, 16.240799], [1.716069, 7.914112, 17.00119], [5.207911, 5.62814, 17.80928], [6.968456, 5.694435, 0.840217], [1.735824, 7.247411, 1.430434], [1.734943, 5.02072, 2.473351], [6.960045, 6.016472, 4.054927], [6.960206, 3.705142, 3.587663], [5.136721, 4.157415, 12.941406], [6.951554, 7.136447, 12.544856], [1.97999, 7.616711, 10.982608], [1.724468, 5.2752, 10.377061], [6.954639, 6.853256, 9.589171], [6.955186, 4.52867, 8.802635], [1.716316, 6.043024, 8.033644], [6.956629, 7.600792, 7.222348], [6.957473, 5.264979, 6.449084], [1.74322, 6.794737, 5.739786], [1.747837, 4.495406, 4.933008]]}}, {"cell": "Σ5(210) tilt boundary with one K", "site": "in place of one Ni, 0.1 Å from site 3, 12 neighbours at 2.70–2.75 Å and the next at 3.46", "energy_from_the_grain_eV": -1.988, "dft_version": "0.2.0", "k_mesh": [5, 4, 2], "energy_eV": -510069.0058009002, "stress_GPa": [[-0.6633, -0.0003, -0.1309], [-0.0003, 0.4133, -0.0641], [-0.1309, -0.0641, -4.3038]], "total_site_moment_bohr_magnetons": 69.9, "start_made_by": "relaxation in the learned potential PET-OMat", "start_angstrom": {"symbols": ["Ni", "Ni", "Ni", "Ni", "Ni", "Ni", "Ni", "Ni", "Ni", "Ni", "Ni", "Ni", "Ni", "Ni", "Ni", "Ni", "Ni", "Ni", "Ni", "Ni", "Ni", "Ni", "Ni", "Ni", "Ni", "Ni", "Ni", "Ni", "Ni", "Ni", "Ni", "Ni", "Ni", "Ni", "Ni", "Ni", "Ni", "Ni", "Ni", "Ni", "Ni", "Ni", "Ni", "Ni", "Ni", "Ni", "Ni", "Ni", "Ni", "Ni", "Ni", "Ni", "Ni", "Ni", "Ni", "K", "Ni", "Ni", "Ni", "Ni", "Ni", "Ni", "Ni", "Ni", "Ni", "Ni", "Ni", "Ni", "Ni", "Ni", "Ni", "Ni", "Ni", "Ni", "Ni", "Ni", "Ni", "Ni", "Ni", "Ni", "Ni", "Ni", "Ni", "Ni", "Ni", "Ni", "Ni", "Ni"], "cell": [[6.9568, 0.0, 0.0], [0.0, 7.777939, 0.0], [-0.028987, 1.490772, 17.769768]], "positions": [[1.586697, 2.025431, 14.047354], [3.465859, 3.449996, 14.555899], [1.719386, 5.057762, 15.438024], [1.723813, 2.77452, 16.291472], [3.463636, 4.308377, 16.940368], [6.941132, 2.013661, 17.815124], [1.745616, 2.067032, 0.890549], [3.490574, 3.612013, 1.385859], [3.485894, 1.236997, 2.497028], [1.741935, 2.027365, 4.104717], [1.742223, 7.472278, 3.576082], [6.948048, 8.191783, 12.914199], [1.581484, 2.042702, 11.793997], [3.473843, 3.460473, 11.248473], [3.476624, 1.249761, 10.290578], [1.737676, 2.787554, 9.552686], [1.742419, 8.230006, 8.778442], [3.477491, 2.016944, 8.015264], [1.741496, 3.570835, 7.251082], [1.739311, 1.237784, 6.471573], [3.479178, 2.783594, 5.742117], [3.480059, 0.482858, 4.949285], [3.465417, 5.727738, 14.045098], [5.286877, 7.406617, 14.743592], [3.464155, 9.020393, 15.539193], [3.464171, 6.670368, 16.229471], [5.195137, 8.200158, 17.008174], [1.735992, 5.891991, 17.776475], [3.490376, 5.945445, 0.873464], [5.227108, 7.516658, 1.418481], [5.218173, 5.120906, 2.484798], [3.481014, 5.91161, 4.121591], [3.480307, 3.594165, 3.552067], [1.71103, 4.32427, 12.910654], [3.473389, 5.730562, 11.786374], [5.296911, 7.426435, 11.059458], [5.216054, 5.072349, 10.385295], [3.476161, 6.683949, 9.603899], [3.476584, 4.330987, 8.839209], [5.204166, 5.883738, 8.063273], [3.478166, 7.450824, 7.260861], [3.47864, 5.119054, 6.494849], [5.216109, 6.662312, 5.765675], [5.221048, 4.373324, 4.941474], [5.344545, 2.026396, 14.047319], [6.944413, 3.605176, 14.634615], [5.210133, 5.057463, 15.438207], [5.204452, 2.774378, 16.291514], [6.941998, 4.298263, 16.981456], [3.462604, 2.037144, 17.83217], [5.234736, 2.067216, 0.890619], [6.969098, 3.637391, 1.389271], [6.964418, 1.233295, 2.495573], [5.220675, 2.027384, 4.104459], [5.217938, 7.472249, 3.576179], [3.469146, 8.206203, 12.906204], [5.365536, 2.043009, 11.793659], [6.952649, 3.624363, 11.157644], [6.953319, 1.207856, 10.305428], [5.214685, 2.788075, 9.552367], [5.211581, 8.229882, 8.778371], [6.955852, 2.00737, 8.029494], [5.214826, 3.570754, 7.250874], [5.218273, 1.237954, 6.471402], [6.957903, 2.783769, 5.746733], [6.958509, 0.483125, 4.945406], [6.943172, 5.878677, 14.013858], [1.643286, 7.406758, 14.742569], [6.942664, 8.972701, 15.522053], [6.942593, 6.632549, 16.321794], [1.731569, 8.200206, 17.008031], [5.189371, 5.891864, 17.776342], [6.968331, 5.954576, 0.895668], [1.754227, 7.516338, 1.418473], [1.753563, 5.121531, 2.484597], [6.959489, 5.911992, 4.112202], [6.958626, 3.588888, 3.551607], [5.228192, 4.323559, 12.910731], [6.953102, 5.892587, 11.815756], [1.651962, 7.4262, 11.058185], [1.734438, 5.071999, 10.384654], [6.954409, 6.640777, 9.517572], [6.955283, 4.326643, 8.799359], [1.750295, 5.884084, 8.063102], [6.956513, 7.455863, 7.245731], [6.95707, 5.124503, 6.490055], [1.742223, 6.662376, 5.765574], [1.739189, 4.37338, 4.941385]]}, "relaxed_by_dft_angstrom": {"symbols": ["Ni", "Ni", "Ni", "Ni", "Ni", "Ni", "Ni", "Ni", "Ni", "Ni", "Ni", "Ni", "Ni", "Ni", "Ni", "Ni", "Ni", "Ni", "Ni", "Ni", "Ni", "Ni", "Ni", "Ni", "Ni", "Ni", "Ni", "Ni", "Ni", "Ni", "Ni", "Ni", "Ni", "Ni", "Ni", "Ni", "Ni", "Ni", "Ni", "Ni", "Ni", "Ni", "Ni", "Ni", "Ni", "Ni", "Ni", "Ni", "Ni", "Ni", "Ni", "Ni", "Ni", "Ni", "Ni", "K", "Ni", "Ni", "Ni", "Ni", "Ni", "Ni", "Ni", "Ni", "Ni", "Ni", "Ni", "Ni", "Ni", "Ni", "Ni", "Ni", "Ni", "Ni", "Ni", "Ni", "Ni", "Ni", "Ni", "Ni", "Ni", "Ni", "Ni", "Ni", "Ni", "Ni", "Ni", "Ni"], "cell": [[6.9568, 0.0, 0.0], [0.0, 7.777939, 0.0], [-0.028987, 1.490772, 17.769768]], "positions": [[1.593318, 2.030035, 14.04603], [3.465488, 3.452069, 14.563395], [1.71873, 5.066223, 15.439888], [1.72465, 2.778851, 16.289307], [3.462995, 4.310063, 16.942191], [6.940331, 2.014604, 17.808362], [1.747372, 2.063445, 0.889769], [3.490473, 3.609175, 1.389051], [3.485767, 1.232903, 2.494566], [1.742306, 2.027619, 4.104663], [1.74275, 7.472547, 3.572757], [6.948211, 8.205018, 12.911829], [1.59757, 2.043003, 11.793376], [3.47442, 3.463652, 11.238021], [3.476064, 1.24746, 10.299782], [1.738742, 2.791517, 9.554132], [1.741856, 8.231017, 8.78463], [3.477665, 2.016063, 8.017834], [1.741514, 3.570608, 7.251652], [1.73869, 1.237795, 6.474251], [3.479559, 2.782535, 5.742728], [3.480326, 0.484505, 4.94716], [3.465256, 5.724098, 14.048841], [5.288201, 7.401676, 14.744697], [3.463534, 9.019173, 15.530516], [3.463478, 6.672822, 16.234364], [5.196263, 8.201081, 17.001524], [1.735189, 5.8926, 17.78174], [3.489823, 5.944293, 0.875706], [5.22856, 7.512681, 1.414712], [5.217879, 5.117971, 2.485794], [3.481417, 5.912347, 4.11972], [3.481024, 3.593988, 3.555448], [1.710507, 4.320268, 12.91032], [3.474419, 5.726251, 11.784704], [5.294969, 7.419412, 11.058118], [5.218125, 5.077839, 10.385259], [3.476231, 6.684682, 9.600839], [3.476829, 4.332503, 8.835568], [5.204201, 5.884619, 8.060106], [3.478246, 7.452814, 7.26124], [3.47883, 5.120263, 6.491595], [5.216127, 6.66435, 5.762962], [5.222258, 4.374792, 4.941181], [5.33776, 2.030958, 14.04552], [6.943947, 3.598897, 14.633984], [5.209903, 5.065758, 15.439933], [5.201942, 2.778529, 16.289155], [6.941301, 4.303567, 16.978378], [3.461818, 2.033087, 17.82835], [5.232167, 2.063438, 0.889409], [6.968664, 3.629881, 1.391613], [6.964168, 1.232689, 2.491067], [5.220802, 2.027592, 4.104752], [5.218941, 7.472513, 3.572817], [3.469811, 8.186688, 12.909658], [5.350926, 2.042034, 11.792932], [6.952704, 3.612151, 11.162548], [6.953981, 1.205812, 10.324486], [5.213961, 2.791715, 9.554126], [5.212234, 8.230846, 8.784762], [6.955919, 2.007396, 8.037235], [5.215139, 3.570631, 7.251603], [5.219234, 1.237707, 6.474326], [6.957878, 2.783295, 5.749819], [6.958755, 0.485122, 4.942594], [6.943179, 5.882041, 14.015471], [1.64158, 7.401996, 14.743802], [6.942593, 8.973052, 15.506919], [6.941778, 6.638772, 16.326593], [1.729178, 8.200897, 17.001472], [5.188832, 5.89274, 17.781715], [6.968072, 5.951828, 0.897643], [1.752082, 7.51254, 1.414661], [1.753616, 5.11799, 2.485654], [6.959889, 5.913288, 4.109458], [6.959353, 3.587879, 3.554725], [5.229085, 4.320216, 12.910042], [6.953427, 5.894149, 11.815498], [1.654979, 7.41904, 11.057083], [1.732566, 5.077354, 10.385122], [6.954653, 6.647011, 9.515438], [6.955233, 4.332324, 8.803057], [1.750725, 5.88461, 8.060092], [6.956771, 7.457347, 7.244771], [6.957341, 5.124644, 6.489194], [1.742716, 6.664377, 5.762904], [1.738471, 4.374714, 4.941148]]}}, {"cell": "Σ5(210) tilt boundary with one K", "site": "in place of one Ni, 1.1 Å from site 3, 3 neighbours at 2.38–2.58 Å and the next at 2.85", "energy_from_the_grain_eV": -1.969, "dft_version": "0.2.0", "k_mesh": [5, 4, 2], "energy_eV": -510068.906351895, "stress_GPa": [[-1.7392, -0.0037, -0.1437], [-0.0037, -0.7201, -1.2966], [-0.1437, -1.2966, -5.1971]], "total_site_moment_bohr_magnetons": 69.49, "start_made_by": "relaxation in the learned potential PET-OMat", "start_angstrom": {"symbols": ["Ni", "Ni", "Ni", "Ni", "Ni", "Ni", "Ni", "Ni", "Ni", "Ni", "Ni", "Ni", "Ni", "Ni", "Ni", "Ni", "Ni", "Ni", "Ni", "Ni", "Ni", "Ni", "Ni", "Ni", "Ni", "Ni", "Ni", "Ni", "Ni", "Ni", "Ni", "Ni", "Ni", "Ni", "Ni", "Ni", "Ni", "Ni", "Ni", "Ni", "Ni", "Ni", "Ni", "Ni", "Ni", "Ni", "Ni", "Ni", "Ni", "Ni", "Ni", "K", "Ni", "Ni", "Ni", "Ni", "Ni", "Ni", "Ni", "Ni", "Ni", "Ni", "Ni", "Ni", "Ni", "Ni", "Ni", "Ni", "Ni", "Ni", "Ni", "Ni", "Ni", "Ni", "Ni", "Ni", "Ni", "Ni", "Ni", "Ni", "Ni", "Ni", "Ni", "Ni", "Ni", "Ni", "Ni", "Ni"], "cell": [[6.9568, 0.0, 0.0], [0.0, 7.777939, 0.0], [-0.028987, 1.490772, 17.769768]], "positions": [[1.693848, 1.637158, 13.971422], [3.467141, 3.188872, 14.275577], [1.664578, 4.764276, 15.336772], [1.632338, 2.465311, 16.087934], [3.4634, 4.032329, 16.650581], [6.941634, 1.63905, 17.740778], [2.052876, 1.747383, 0.524264], [3.492598, 3.426359, 1.37316], [3.484447, 1.362973, 2.591509], [1.783886, 2.299443, 4.318659], [1.776043, 7.745134, 3.608462], [6.947075, 8.238487, 12.853495], [1.735931, 2.220918, 11.870362], [3.473254, 3.7663, 11.264449], [3.474785, 1.432977, 10.442475], [1.735752, 3.017736, 9.644118], [1.732722, 8.465143, 8.91304], [3.476916, 2.253309, 8.146002], [1.734532, 3.824898, 7.350755], [1.729564, 1.499857, 6.607035], [3.479649, 3.067912, 5.865558], [3.480856, 0.741761, 5.061204], [3.467978, 5.497406, 14.037774], [5.177686, 7.110159, 14.363839], [3.466389, 8.620029, 15.248111], [3.464256, 6.385777, 16.143687], [5.226948, 7.878945, 16.862775], [1.721086, 5.562078, 17.687019], [3.489569, 5.623175, 0.662388], [4.907266, 7.347722, 1.359908], [5.141117, 5.235908, 2.500745], [3.480848, 6.151366, 4.180875], [3.480267, 3.80179, 3.572599], [1.721134, 4.441826, 12.842795], [3.473987, 6.110775, 11.916392], [5.212878, 7.650128, 11.249909], [5.198012, 5.313872, 10.453237], [3.47518, 6.903949, 9.663065], [3.476235, 4.571412, 8.910545], [5.213593, 6.140382, 8.151542], [3.477971, 7.720168, 7.372781], [3.478674, 5.39481, 6.608822], [5.185978, 6.954061, 5.861391], [5.176459, 4.650123, 5.04168], [5.241133, 1.638335, 13.971682], [6.946186, 3.257923, 14.293924], [5.266741, 4.7623, 15.336747], [5.295867, 2.464424, 16.08879], [6.942625, 3.998233, 16.932591], [3.461654, 1.638812, 17.387931], [4.929026, 1.746055, 0.524272], [6.96596, 2.229413, 2.096304], [6.964397, -0.764037, 2.305832], [5.177074, 2.298583, 4.315784], [5.188195, 7.742748, 3.607354], [3.470296, 8.343513, 12.816344], [5.212346, 2.22004, 11.869857], [6.951637, 3.752952, 11.253501], [6.95357, 1.42595, 10.454554], [5.2153, 3.017609, 9.644052], [5.219916, 8.465365, 8.91285], [6.955548, 2.259304, 8.131901], [5.221256, 3.824913, 7.35104], [5.227584, 1.500119, 6.606804], [6.95762, 3.070827, 5.791656], [6.958369, 0.767933, 5.030558], [6.945015, 5.617181, 13.969453], [1.756963, 7.109501, 14.361425], [6.943995, 8.603116, 15.336055], [6.942197, 6.33404, 16.166606], [1.69986, 7.878319, 16.862024], [5.204364, 5.561674, 17.686039], [6.968457, 5.450794, 0.698719], [2.069098, 7.347348, 1.361479], [1.826904, 5.235352, 2.498932], [6.95855, 6.232716, 4.436509], [6.959781, 4.115546, 3.635639], [5.217913, 4.440541, 12.842696], [6.952283, 6.077267, 11.834373], [1.733377, 7.650325, 11.251301], [1.751768, 5.314176, 10.453108], [6.954047, 6.910208, 9.638368], [6.954677, 4.572774, 8.930243], [1.740214, 6.140355, 8.15101], [6.956255, 7.707522, 7.348506], [6.956438, 5.371031, 6.632549], [1.772686, 6.954658, 5.861116], [1.783729, 4.650999, 5.041877]]}, "relaxed_by_dft_angstrom": {"symbols": ["Ni", "Ni", "Ni", "Ni", "Ni", "Ni", "Ni", "Ni", "Ni", "Ni", "Ni", "Ni", "Ni", "Ni", "Ni", "Ni", "Ni", "Ni", "Ni", "Ni", "Ni", "Ni", "Ni", "Ni", "Ni", "Ni", "Ni", "Ni", "Ni", "Ni", "Ni", "Ni", "Ni", "Ni", "Ni", "Ni", "Ni", "Ni", "Ni", "Ni", "Ni", "Ni", "Ni", "Ni", "Ni", "Ni", "Ni", "Ni", "Ni", "Ni", "Ni", "K", "Ni", "Ni", "Ni", "Ni", "Ni", "Ni", "Ni", "Ni", "Ni", "Ni", "Ni", "Ni", "Ni", "Ni", "Ni", "Ni", "Ni", "Ni", "Ni", "Ni", "Ni", "Ni", "Ni", "Ni", "Ni", "Ni", "Ni", "Ni", "Ni", "Ni", "Ni", "Ni", "Ni", "Ni", "Ni", "Ni"], "cell": [[6.9568, 0.0, 0.0], [0.0, 7.777939, 0.0], [-0.028987, 1.490772, 17.769768]], "positions": [[1.710124, 1.751833, 13.955716], [3.463841, 3.324379, 14.382343], [1.690502, 4.873216, 15.337907], [1.656077, 2.561954, 16.100624], [3.463114, 4.129214, 16.711841], [6.94083, 1.739408, 17.716176], [2.029464, 1.833891, 0.549808], [3.490474, 3.498895, 1.365046], [3.484274, 1.35404, 2.570242], [1.79789, 2.25428, 4.310826], [1.805975, 7.694055, 3.61186], [6.945913, 8.227369, 12.863161], [1.739503, 2.136676, 11.828609], [3.474294, 3.682425, 11.251999], [3.475274, 1.351684, 10.434478], [1.733341, 2.955045, 9.627537], [1.732573, 8.402023, 8.904854], [3.477523, 2.189533, 8.138796], [1.732528, 3.766483, 7.342906], [1.728742, 1.44098, 6.596523], [3.479782, 3.015628, 5.86436], [3.481168, 0.697798, 5.062218], [3.467216, 5.643838, 14.001811], [5.202993, 7.222638, 14.424186], [3.464714, 8.722872, 15.25827], [3.46353, 6.470797, 16.154095], [5.222842, 7.968956, 16.853459], [1.714614, 5.659485, 17.694415], [3.489105, 5.722918, 0.694292], [4.965846, 7.405189, 1.325308], [5.14425, 5.271188, 2.504468], [3.48143, 6.103773, 4.206336], [3.481235, 3.770604, 3.572286], [1.73238, 4.379857, 12.862282], [3.475218, 6.019103, 11.853537], [5.213407, 7.569584, 11.247855], [5.206773, 5.236796, 10.445234], [3.475915, 6.842706, 9.639841], [3.476804, 4.509383, 8.902996], [5.216749, 6.076815, 8.144407], [3.478391, 7.660169, 7.361427], [3.47894, 5.33438, 6.602408], [5.191168, 6.897855, 5.860258], [5.180503, 4.597267, 5.03739], [5.220826, 1.75558, 13.956563], [6.945623, 3.35373, 14.381729], [5.239196, 4.871233, 15.338585], [5.270777, 2.561513, 16.102675], [6.9417, 4.090431, 16.908761], [3.46124, 1.734759, 17.42705], [4.950868, 1.833809, 0.551328], [6.967517, 2.267414, 2.094506], [6.964004, -0.748184, 2.350155], [5.164588, 2.254291, 4.308983], [5.159022, 7.693322, 3.611203], [3.470669, 8.253366, 12.8452], [5.211495, 2.134621, 11.827204], [6.952634, 3.67751, 11.259082], [6.954425, 1.350616, 10.442591], [5.219356, 2.95503, 9.627413], [5.221313, 8.402232, 8.904593], [6.956144, 2.19491, 8.117788], [5.224172, 3.766463, 7.343231], [5.229437, 1.441281, 6.596227], [6.958046, 3.011315, 5.784303], [6.958952, 0.717983, 5.006148], [6.94279, 5.685727, 13.960482], [1.729457, 7.220207, 14.419325], [6.942767, 8.730217, 15.330125], [6.941444, 6.423467, 16.165061], [1.702628, 7.968485, 16.851991], [5.20962, 5.659423, 17.694746], [6.969071, 5.587849, 0.683272], [2.009675, 7.404205, 1.325668], [1.824631, 5.269646, 2.502564], [6.958526, 6.191269, 4.42674], [6.959412, 4.070316, 3.651244], [5.20644, 4.37576, 12.862721], [6.953424, 6.011141, 11.819556], [1.734548, 7.570362, 11.249928], [1.744187, 5.237239, 10.444965], [6.95483, 6.846746, 9.630282], [6.955304, 4.508308, 8.923665], [1.73814, 6.076786, 8.144039], [6.956749, 7.651767, 7.339698], [6.957144, 5.315356, 6.629355], [1.767948, 6.897987, 5.860015], [1.780242, 4.59774, 5.036694]]}}, {"cell": "Σ5(210) tilt boundary with one K", "site": "interstitial, 13 neighbours at 2.62–2.89 Å and the next at 3.49", "energy_from_the_grain_eV": -1.789, "dft_version": "0.2.0", "k_mesh": [5, 4, 2], "energy_eV": -515913.6181330859, "stress_GPa": [[-2.7757, -0.0029, -0.1281], [-0.0029, -1.1357, -0.0183], [-0.1281, -0.0183, -8.1965]], "total_site_moment_bohr_magnetons": 70.09, "start_made_by": "relaxation in the learned potential PET-OMat", "start_angstrom": {"symbols": ["Ni", "Ni", "Ni", "Ni", "Ni", "Ni", "Ni", "Ni", "Ni", "Ni", "Ni", "Ni", "Ni", "Ni", "Ni", "Ni", "Ni", "Ni", "Ni", "Ni", "Ni", "Ni", "Ni", "Ni", "Ni", "Ni", "Ni", "Ni", "Ni", "Ni", "Ni", "Ni", "Ni", "Ni", "Ni", "Ni", "Ni", "Ni", "Ni", "Ni", "Ni", "Ni", "Ni", "Ni", "Ni", "Ni", "Ni", "Ni", "Ni", "Ni", "Ni", "Ni", "Ni", "Ni", "Ni", "Ni", "Ni", "Ni", "Ni", "Ni", "Ni", "Ni", "Ni", "Ni", "Ni", "Ni", "Ni", "Ni", "Ni", "Ni", "Ni", "Ni", "Ni", "Ni", "Ni", "Ni", "Ni", "Ni", "Ni", "Ni", "Ni", "Ni", "Ni", "Ni", "Ni", "Ni", "Ni", "Ni", "K"], "cell": [[6.9568, 0.0, 0.0], [0.0, 7.777939, 0.0], [-0.028987, 1.490772, 17.769768]], "positions": [[1.738212, 1.978671, 14.039954], [3.384541, 3.485582, 14.78007], [1.738438, 5.054808, 15.530613], [1.737771, 2.714486, 16.358919], [3.483012, 4.267762, 17.033257], [6.942664, 1.987392, 17.821957], [1.763682, 2.053308, 0.930173], [3.523392, 3.602199, 1.429011], [3.503323, 1.216168, 2.495858], [1.755582, 1.996577, 4.091063], [1.754593, 7.438829, 3.55786], [7.174288, 8.210574, 12.909846], [1.749685, 1.987268, 11.794347], [3.400777, 3.4882, 11.0204], [3.458778, 1.138454, 10.314773], [1.749975, 2.704551, 9.485645], [1.751089, 8.170493, 8.732023], [3.495038, 1.955603, 8.015236], [1.752363, 3.517886, 7.219056], [1.753156, 1.200278, 6.448086], [3.494685, 2.739683, 5.741974], [3.483559, 0.455528, 4.922463], [3.39611, 5.889685, 14.078116], [5.215726, 7.31193, 15.028107], [3.447675, 8.919543, 15.511306], [3.434965, 6.612745, 16.382537], [5.215013, 8.20326, 17.111895], [1.736275, 5.864958, 17.867554], [3.500879, 5.942896, 0.964852], [5.242573, 7.526957, 1.464045], [5.238442, 5.091018, 2.516534], [3.494866, 5.883231, 4.100601], [3.490625, 3.558911, 3.575328], [1.743385, 4.298717, 12.913959], [3.389209, 5.88745, 11.760596], [5.228772, 7.318023, 10.766861], [5.229126, 5.034117, 10.273333], [3.437134, 6.601265, 9.467867], [3.497155, 4.275488, 8.751142], [5.230266, 5.853686, 8.006433], [3.486254, 7.415434, 7.200648], [3.498384, 5.078887, 6.455652], [5.231746, 6.623392, 5.744388], [5.232633, 4.333388, 4.941002], [5.218457, 1.615791, 14.05208], [7.049451, 3.485619, 14.780972], [5.216198, 5.038422, 15.559097], [5.216342, 2.716224, 16.225601], [6.948074, 4.267981, 17.033586], [3.486664, 1.987374, 17.822236], [5.242605, 2.038228, 0.87806], [6.962015, 3.602618, 1.429234], [6.973779, 1.216479, 2.495777], [5.23417, 2.001791, 4.085212], [5.232585, 7.446845, 3.594718], [3.269313, 8.210226, 12.917146], [5.225222, 1.602851, 11.777843], [7.053013, 3.4879, 11.023717], [6.997251, 1.139581, 10.314893], [5.228637, 2.707857, 9.600958], [5.229852, 8.210981, 8.66961], [6.964747, 1.955448, 8.01498], [5.230616, 3.511063, 7.247247], [5.231472, 1.202994, 6.416101], [6.969024, 2.739585, 5.742038], [6.98207, 0.455564, 4.92215], [7.03963, 5.888681, 14.079697], [1.738561, 7.437051, 14.715852], [6.985417, 8.919107, 15.511286], [6.996907, 6.612594, 16.38238], [1.736871, 8.158837, 17.050534], [5.214658, 5.897266, 17.844817], [6.983118, 5.943055, 0.964391], [1.764127, 7.522326, 1.417043], [1.759575, 5.07967, 2.51484], [6.972912, 5.883587, 4.100885], [6.97534, 3.559395, 3.575696], [5.22173, 6.850039, 12.89706], [7.061179, 5.888755, 11.762237], [1.748522, 7.445116, 11.092241], [1.748132, 5.04313, 10.301844], [7.02082, 6.601681, 9.46745], [6.961858, 4.274824, 8.751466], [1.751468, 5.824293, 7.985648], [6.975622, 7.415517, 7.200187], [6.964462, 5.078708, 6.455564], [1.753583, 6.625556, 5.729846], [1.754551, 4.337443, 4.940596], [5.220058, 4.009797, 12.910964]]}, "relaxed_by_dft_angstrom": {"symbols": ["Ni", "Ni", "Ni", "Ni", "Ni", "Ni", "Ni", "Ni", "Ni", "Ni", "Ni", "Ni", "Ni", "Ni", "Ni", "Ni", "Ni", "Ni", "Ni", "Ni", "Ni", "Ni", "Ni", "Ni", "Ni", "Ni", "Ni", "Ni", "Ni", "Ni", "Ni", "Ni", "Ni", "Ni", "Ni", "Ni", "Ni", "Ni", "Ni", "Ni", "Ni", "Ni", "Ni", "Ni", "Ni", "Ni", "Ni", "Ni", "Ni", "Ni", "Ni", "Ni", "Ni", "Ni", "Ni", "Ni", "Ni", "Ni", "Ni", "Ni", "Ni", "Ni", "Ni", "Ni", "Ni", "Ni", "Ni", "Ni", "Ni", "Ni", "Ni", "Ni", "Ni", "Ni", "Ni", "Ni", "Ni", "Ni", "Ni", "Ni", "Ni", "Ni", "Ni", "Ni", "Ni", "Ni", "Ni", "Ni", "K"], "cell": [[6.9568, 0.0, 0.0], [0.0, 7.777939, 0.0], [-0.028987, 1.490772, 17.769768]], "positions": [[1.737949, 1.980987, 14.043835], [3.383639, 3.487179, 14.778569], [1.73849, 5.054213, 15.523804], [1.736957, 2.722838, 16.363849], [3.482608, 4.270359, 17.029721], [6.942267, 1.984913, 17.823183], [1.763408, 2.044611, 0.929362], [3.517094, 3.594056, 1.429947], [3.501279, 1.209812, 2.495475], [1.755626, 1.996738, 4.095175], [1.75473, 7.441341, 3.558008], [7.165899, 8.205219, 12.912909], [1.749684, 1.984818, 11.795045], [3.39839, 3.488761, 11.022033], [3.462347, 1.144163, 10.323458], [1.750484, 2.708063, 9.482491], [1.751093, 8.174698, 8.744302], [3.499163, 1.954058, 8.017622], [1.752501, 3.520182, 7.21837], [1.753084, 1.198532, 6.453622], [3.495715, 2.739286, 5.743784], [3.485214, 0.45524, 4.923071], [3.399792, 5.894927, 14.080689], [5.21496, 7.314799, 15.001228], [3.448935, 8.92795, 15.506818], [3.438811, 6.61802, 16.379389], [5.214437, 8.196589, 17.100218], [1.735706, 5.865502, 17.859584], [3.50252, 5.934642, 0.958693], [5.242588, 7.518067, 1.456454], [5.238017, 5.081472, 2.51468], [3.494079, 5.883847, 4.095421], [3.492252, 3.555572, 3.5761], [1.743609, 4.312986, 12.913789], [3.395716, 5.890625, 11.757468], [5.229527, 7.31371, 10.793719], [5.228637, 5.038983, 10.272863], [3.443392, 6.608142, 9.46983], [3.495766, 4.280269, 8.75299], [5.230242, 5.849406, 7.997259], [3.48833, 7.415507, 7.20382], [3.496774, 5.080114, 6.45161], [5.231963, 6.624217, 5.73674], [5.232726, 4.333752, 4.938244], [5.218061, 1.63401, 14.060099], [7.050038, 3.487108, 14.780147], [5.215594, 5.04597, 15.556837], [5.215672, 2.723401, 16.23411], [6.947277, 4.270775, 17.029834], [3.485823, 1.984941, 17.823451], [5.242211, 2.035141, 0.883861], [6.967953, 3.594532, 1.429949], [6.975145, 1.210449, 2.4954], [5.234034, 1.999343, 4.088886], [5.233068, 7.445367, 3.586892], [3.278601, 8.205132, 12.921214], [5.225933, 1.611289, 11.779773], [7.056962, 3.489067, 11.023752], [6.99389, 1.145343, 10.323539], [5.228711, 2.716214, 9.602101], [5.22994, 8.20604, 8.681219], [6.961058, 1.954176, 8.017515], [5.230705, 3.514375, 7.248798], [5.231524, 1.20279, 6.420957], [6.968188, 2.739307, 5.743744], [6.980282, 0.455316, 4.923011], [7.036491, 5.89511, 14.082332], [1.738942, 7.436207, 14.705656], [6.983434, 8.926793, 15.506587], [6.991373, 6.617965, 16.379304], [1.73656, 8.161818, 17.038002], [5.21388, 5.889723, 17.851637], [6.980882, 5.934725, 0.958456], [1.76395, 7.50806, 1.415188], [1.759585, 5.075547, 2.511415], [6.973773, 5.883862, 4.095499], [6.974328, 3.555633, 3.576216], [5.22217, 6.829637, 12.898043], [7.056319, 5.890839, 11.759001], [1.748762, 7.442476, 11.10465], [1.749034, 5.044662, 10.306375], [7.015073, 6.608116, 9.469609], [6.963272, 4.279924, 8.753071], [1.751752, 5.829446, 7.991419], [6.973562, 7.415499, 7.203675], [6.966149, 5.080024, 6.451682], [1.753585, 6.626261, 5.729309], [1.754423, 4.339024, 4.936388], [5.222103, 3.986531, 12.90728]]}}, {"cell": "clean Σ9(221) tilt boundary", "dft_version": "0.2.0", "k_mesh": [5, 5, 2], "energy_eV": -561138.5082560682, "stress_GPa": [[1.4584, -0.0, 0.0], [-0.0, -0.1694, -0.0], [0.0, -0.0, -0.5328]], "total_site_moment_bohr_magnetons": 76.3, "start_made_by": "relaxation in the learned potential PET-OMat", "start_angstrom": {"symbols": ["Ni", "Ni", "Ni", "Ni", "Ni", "Ni", "Ni", "Ni", "Ni", "Ni", "Ni", "Ni", "Ni", "Ni", "Ni", "Ni", "Ni", "Ni", "Ni", "Ni", "Ni", "Ni", "Ni", "Ni", "Ni", "Ni", "Ni", "Ni", "Ni", "Ni", "Ni", "Ni", "Ni", "Ni", "Ni", "Ni", "Ni", "Ni", "Ni", "Ni", "Ni", "Ni", "Ni", "Ni", "Ni", "Ni", "Ni", "Ni", "Ni", "Ni", "Ni", "Ni", "Ni", "Ni", "Ni", "Ni", "Ni", "Ni", "Ni", "Ni", "Ni", "Ni", "Ni", "Ni", "Ni", "Ni", "Ni", "Ni", "Ni", "Ni", "Ni", "Ni", "Ni", "Ni", "Ni", "Ni", "Ni", "Ni", "Ni", "Ni", "Ni", "Ni", "Ni", "Ni", "Ni", "Ni", "Ni", "Ni", "Ni", "Ni", "Ni", "Ni", "Ni", "Ni", "Ni", "Ni"], "cell": [[7.378801, -0.0, -0.0], [0.0, 7.378801, -0.0], [0.0, 0.0, 19.057389]], "positions": [[3.07473, 4.954453, 14.376013], [4.304531, 1.265053, 15.427289], [3.07473, 3.251976, 15.909833], [4.304531, 5.379614, 16.408877], [3.07473, 7.372618, 17.054974], [4.304531, 2.057032, 17.678856], [3.07473, 4.133414, 18.191449], [4.304531, 6.157367, 18.790021], [0.61513, 0.814702, 0.331964], [1.84493, 2.904012, 0.885254], [0.61513, 4.940148, 1.484586], [1.84493, 6.964101, 2.083158], [0.61513, 1.661682, 2.595752], [1.84493, 3.724896, 3.219634], [0.61513, 5.717901, 3.86573], [1.84493, 0.466738, 4.364774], [1.84493, 6.941376, 13.893469], [3.07473, 1.690213, 13.394425], [1.84493, 3.683218, 12.748328], [3.07473, 5.746432, 12.124446], [1.84493, 0.444014, 11.611853], [3.07473, 2.467966, 11.013281], [1.84493, 4.504102, 10.413949], [3.07473, 6.593412, 9.860659], [1.84493, 1.250748, 9.261327], [3.07473, 3.2747, 8.662755], [1.84493, 5.351082, 8.150161], [3.07473, 0.035496, 7.526279], [1.84493, 2.0285, 6.880183], [3.07473, 4.156139, 6.381139], [1.84493, 6.143061, 5.898594], [3.07473, 2.453661, 4.847318], [5.534331, 4.954453, 14.376013], [6.764131, 1.265053, 15.427289], [5.534331, 3.251976, 15.909833], [6.764131, 5.379614, 16.408877], [5.534331, 7.372618, 17.054974], [6.764131, 2.057032, 17.678856], [5.534331, 4.133414, 18.191449], [6.764131, 6.157367, 18.790021], [3.07473, 0.814702, 0.331964], [4.304531, 2.904012, 0.885254], [3.07473, 4.940148, 1.484586], [4.304531, 6.964101, 2.083158], [3.07473, 1.661682, 2.595752], [4.304531, 3.724896, 3.219634], [3.07473, 5.717901, 3.86573], [4.304531, 0.466738, 4.364774], [4.304531, 6.941376, 13.893469], [5.534331, 1.690213, 13.394425], [4.304531, 3.683218, 12.748328], [5.534331, 5.746432, 12.124446], [4.304531, 0.444014, 11.611853], [5.534331, 2.467966, 11.013281], [4.304531, 4.504102, 10.413949], [5.534331, 6.593412, 9.860659], [4.304531, 1.250748, 9.261327], [5.534331, 3.2747, 8.662755], [4.304531, 5.351082, 8.150161], [5.534331, 0.035496, 7.526279], [4.304531, 2.0285, 6.880183], [5.534331, 4.156139, 6.381139], [4.304531, 6.143061, 5.898594], [5.534331, 2.453661, 4.847318], [0.61513, 4.954453, 14.376013], [1.84493, 1.265053, 15.427289], [0.61513, 3.251976, 15.909833], [1.84493, 5.379614, 16.408877], [0.61513, 7.372618, 17.054974], [1.84493, 2.057032, 17.678856], [0.61513, 4.133414, 18.191449], [1.84493, 6.157367, 18.790021], [5.534331, 0.814702, 0.331964], [6.764131, 2.904012, 0.885254], [5.534331, 4.940148, 1.484586], [6.764131, 6.964101, 2.083158], [5.534331, 1.661682, 2.595752], [6.764131, 3.724896, 3.219634], [5.534331, 5.717901, 3.86573], [6.764131, 0.466738, 4.364774], [6.764131, 6.941376, 13.893469], [0.61513, 1.690213, 13.394425], [6.764131, 3.683218, 12.748328], [0.61513, 5.746432, 12.124446], [6.764131, 0.444014, 11.611853], [0.61513, 2.467966, 11.013281], [6.764131, 4.504102, 10.413949], [0.61513, 6.593412, 9.860659], [6.764131, 1.250748, 9.261327], [0.61513, 3.2747, 8.662755], [6.764131, 5.351082, 8.150161], [0.61513, 0.035496, 7.526279], [6.764131, 2.0285, 6.880183], [0.61513, 4.156139, 6.381139], [6.764131, 6.143061, 5.898594], [0.61513, 2.453661, 4.847318]]}, "relaxed_by_dft_angstrom": {"symbols": ["Ni", "Ni", "Ni", "Ni", "Ni", "Ni", "Ni", "Ni", "Ni", "Ni", "Ni", "Ni", "Ni", "Ni", "Ni", "Ni", "Ni", "Ni", "Ni", "Ni", "Ni", "Ni", "Ni", "Ni", "Ni", "Ni", "Ni", "Ni", "Ni", "Ni", "Ni", "Ni", "Ni", "Ni", "Ni", "Ni", "Ni", "Ni", "Ni", "Ni", "Ni", "Ni", "Ni", "Ni", "Ni", "Ni", "Ni", "Ni", "Ni", "Ni", "Ni", "Ni", "Ni", "Ni", "Ni", "Ni", "Ni", "Ni", "Ni", "Ni", "Ni", "Ni", "Ni", "Ni", "Ni", "Ni", "Ni", "Ni", "Ni", "Ni", "Ni", "Ni", "Ni", "Ni", "Ni", "Ni", "Ni", "Ni", "Ni", "Ni", "Ni", "Ni", "Ni", "Ni", "Ni", "Ni", "Ni", "Ni", "Ni", "Ni", "Ni", "Ni", "Ni", "Ni", "Ni", "Ni"], "cell": [[7.378801, 0.0, 0.0], [0.0, 7.378801, 0.0], [0.0, 0.0, 19.057389]], "positions": [[3.07473, 4.957067, 14.374823], [4.304531, 1.267666, 15.428479], [3.07473, 3.258985, 15.918489], [4.304531, 5.375549, 16.419784], [3.07473, 7.376169, 17.06123], [4.304531, 2.056796, 17.678115], [3.07473, 4.130511, 18.196071], [4.304531, 6.160526, 18.795124], [0.61513, 0.817953, 0.330651], [1.84493, 2.90076, 0.886568], [0.61513, 4.936989, 1.479484], [1.84493, 6.967003, 2.078536], [0.61513, 1.661918, 2.596492], [1.84493, 3.721346, 3.213377], [0.61513, 5.721965, 3.854824], [1.84493, 0.459728, 4.356119], [1.84493, 6.948386, 13.884813], [3.07473, 1.686149, 13.383518], [1.84493, 3.686769, 12.742072], [3.07473, 5.746197, 12.125187], [1.84493, 0.441111, 11.607231], [3.07473, 2.471125, 11.008178], [1.84493, 4.507354, 10.415262], [3.07473, 6.590161, 9.859345], [1.84493, 1.247589, 9.266429], [3.07473, 3.277603, 8.667377], [1.84493, 5.351318, 8.149421], [3.07473, 0.031945, 7.532536], [1.84493, 2.032565, 6.891089], [3.07473, 4.149129, 6.389794], [1.84493, 6.140448, 5.899784], [3.07473, 2.451047, 4.846129], [5.534331, 4.957067, 14.374823], [6.764131, 1.267666, 15.428479], [5.534331, 3.258985, 15.918489], [6.764131, 5.375549, 16.419784], [5.534331, 7.376169, 17.06123], [6.764131, 2.056796, 17.678115], [5.534331, 4.130511, 18.196071], [6.764131, 6.160526, 18.795124], [3.07473, 0.817953, 0.330651], [4.304531, 2.90076, 0.886568], [3.07473, 4.936989, 1.479484], [4.304531, 6.967003, 2.078536], [3.07473, 1.661918, 2.596492], [4.304531, 3.721346, 3.213377], [3.07473, 5.721965, 3.854824], [4.304531, 0.459728, 4.356119], [4.304531, 6.948386, 13.884813], [5.534331, 1.686149, 13.383518], [4.304531, 3.686769, 12.742072], [5.534331, 5.746197, 12.125187], [4.304531, 0.441111, 11.607231], [5.534331, 2.471125, 11.008178], [4.304531, 4.507354, 10.415262], [5.534331, 6.590161, 9.859345], [4.304531, 1.247589, 9.266429], [5.534331, 3.277603, 8.667377], [4.304531, 5.351318, 8.149421], [5.534331, 0.031945, 7.532536], [4.304531, 2.032565, 6.891089], [5.534331, 4.149129, 6.389794], [4.304531, 6.140448, 5.899784], [5.534331, 2.451047, 4.846129], [0.61513, 4.957067, 14.374823], [1.84493, 1.267666, 15.428479], [0.61513, 3.258985, 15.918489], [1.84493, 5.375549, 16.419784], [0.61513, 7.376169, 17.06123], [1.84493, 2.056796, 17.678115], [0.61513, 4.130511, 18.196071], [1.84493, 6.160526, 18.795124], [5.534331, 0.817953, 0.330651], [6.764131, 2.90076, 0.886568], [5.534331, 4.936989, 1.479484], [6.764131, 6.967003, 2.078536], [5.534331, 1.661918, 2.596492], [6.764131, 3.721346, 3.213377], [5.534331, 5.721965, 3.854824], [6.764131, 0.459728, 4.356119], [6.764131, 6.948386, 13.884813], [0.61513, 1.686149, 13.383518], [6.764131, 3.686769, 12.742072], [0.61513, 5.746197, 12.125187], [6.764131, 0.441111, 11.607231], [0.61513, 2.471125, 11.008178], [6.764131, 4.507354, 10.415262], [0.61513, 6.590161, 9.859345], [6.764131, 1.247589, 9.266429], [0.61513, 3.277603, 8.667377], [6.764131, 5.351318, 8.149421], [0.61513, 0.031945, 7.532536], [6.764131, 2.032565, 6.891089], [0.61513, 4.149129, 6.389794], [6.764131, 6.140448, 5.899784], [0.61513, 2.451047, 4.846129]]}}, {"cell": "Σ9(221) tilt boundary with one K", "site": "in place of one Ni, 0.5 Å from site 2, with like sites only 2.46 Å apart, 13 neighbours at 2.37–3.04 Å and the next at 3.25", "energy_from_the_grain_eV": -1.606, "dft_version": "0.2.0", "k_mesh": [5, 5, 2], "energy_eV": -556831.7047472668, "stress_GPa": [[-0.6763, -0.0, -0.0], [-0.0, -2.6325, 0.1029], [-0.0, 0.1029, -3.6079]], "total_site_moment_bohr_magnetons": 74.53, "start_made_by": "relaxation in the learned potential PET-OMat", "start_angstrom": {"symbols": ["Ni", "Ni", "Ni", "Ni", "Ni", "Ni", "Ni", "Ni", "Ni", "Ni", "Ni", "Ni", "Ni", "Ni", "Ni", "Ni", "Ni", "Ni", "Ni", "Ni", "Ni", "Ni", "Ni", "Ni", "Ni", "Ni", "Ni", "Ni", "Ni", "Ni", "Ni", "Ni", "Ni", "Ni", "Ni", "Ni", "Ni", "Ni", "Ni", "Ni", "Ni", "Ni", "Ni", "Ni", "Ni", "Ni", "Ni", "Ni", "Ni", "Ni", "Ni", "Ni", "Ni", "Ni", "Ni", "Ni", "Ni", "Ni", "Ni", "Ni", "Ni", "Ni", "Ni", "Ni", "Ni", "Ni", "K", "Ni", "Ni", "Ni", "Ni", "Ni", "Ni", "Ni", "Ni", "Ni", "Ni", "Ni", "Ni", "Ni", "Ni", "Ni", "Ni", "Ni", "Ni", "Ni", "Ni", "Ni", "Ni", "Ni", "Ni", "Ni", "Ni", "Ni", "Ni", "Ni"], "cell": [[7.378801, 0.0, 0.0], [0.0, 7.378801, 0.0], [0.0, 0.0, 19.057389]], "positions": [[3.064276, 4.9985, 14.39675], [4.305475, 1.181714, 15.505065], [3.160001, 3.217421, 15.948391], [4.305475, 5.370623, 16.456558], [3.110598, 7.358898, 17.223741], [4.305475, 2.042377, 17.7498], [3.058835, 4.114707, 18.204973], [4.305475, 6.107161, 18.886926], [0.616074, 0.813053, 0.392886], [1.843994, 2.899173, 0.917039], [0.616074, 4.919716, 1.543496], [1.844103, 6.953462, 2.131844], [0.616074, 1.659551, 2.626897], [1.846489, 3.705531, 3.256733], [0.616074, 5.703, 3.890611], [1.845532, 0.457696, 4.376918], [1.904606, 7.010919, 13.655981], [3.065757, 1.76605, 13.452994], [1.833683, 3.753647, 12.720116], [3.094019, 5.748493, 12.07285], [1.865168, 0.480256, 11.49165], [3.074595, 2.515625, 11.017864], [1.8495, 4.534896, 10.371156], [3.085228, 6.612985, 9.823691], [1.849258, 1.287964, 9.228916], [3.076915, 3.303345, 8.651863], [1.849085, 5.371029, 8.121986], [3.079195, 0.060683, 7.521218], [1.846871, 2.062195, 6.892922], [3.076683, 4.164014, 6.366261], [1.849021, 6.155324, 5.907176], [3.078808, 2.432043, 4.872074], [5.546673, 4.9985, 14.39675], [6.675965, 0.902419, 15.474735], [5.450948, 3.217421, 15.948391], [6.738006, 5.466728, 16.469646], [5.500351, 7.358898, 17.223741], [6.74591, 2.023864, 17.73425], [5.552114, 4.114707, 18.204973], [6.766561, 6.128875, 18.879707], [3.081023, 0.800236, 0.415272], [4.305475, 2.902715, 0.926026], [3.072148, 4.913297, 1.535787], [4.305475, 6.949458, 2.132345], [3.075731, 1.660928, 2.634658], [4.305475, 3.709382, 3.257219], [3.07618, 5.704454, 3.890314], [4.305475, 0.453485, 4.379658], [4.305475, 6.984782, 13.847623], [5.545192, 1.76605, 13.452994], [4.305475, 3.72828, 12.755878], [5.51693, 5.748493, 12.07285], [4.305475, 0.485164, 11.613681], [5.536354, 2.515625, 11.017864], [4.305475, 4.519605, 10.38575], [5.525721, 6.612985, 9.823691], [4.305475, 1.283445, 9.276715], [5.534034, 3.303345, 8.651863], [4.305475, 5.364413, 8.130876], [5.531754, 0.060683, 7.521218], [4.305475, 2.057943, 6.907983], [5.534266, 4.164014, 6.366261], [4.305475, 6.152376, 5.912784], [5.532141, 2.432043, 4.872074], [0.616074, 5.287633, 14.366033], [1.934984, 0.902419, 15.474735], [0.616074, 3.140891, 15.437042], [1.872943, 5.466728, 16.469646], [0.616074, 7.383071, 17.198722], [1.865039, 2.023864, 17.73425], [0.616074, 4.124601, 18.220801], [1.844389, 6.128875, 18.879707], [5.529926, 0.800236, 0.415272], [6.766955, 2.899173, 0.917039], [5.538801, 4.913297, 1.535787], [6.766846, 6.953462, 2.131844], [5.535218, 1.660928, 2.634658], [6.76446, 3.705531, 3.256733], [5.534769, 5.704454, 3.890314], [6.765418, 0.457696, 4.376918], [6.706343, 7.010919, 13.655981], [0.616074, 1.609795, 13.216843], [6.777266, 3.753647, 12.720116], [0.616074, 5.779575, 12.025641], [6.745781, 0.480256, 11.49165], [0.616074, 2.522036, 10.963537], [6.761449, 4.534896, 10.371156], [0.616074, 6.619928, 9.78974], [6.761691, 1.287964, 9.228916], [0.616074, 3.311453, 8.637874], [6.761864, 5.371029, 8.121986], [0.616074, 0.064471, 7.500866], [6.764078, 2.062195, 6.892922], [0.616074, 4.168726, 6.356036], [6.761928, 6.155324, 5.907176], [0.616074, 2.431811, 4.866909]]}, "relaxed_by_dft_angstrom": {"symbols": ["Ni", "Ni", "Ni", "Ni", "Ni", "Ni", "Ni", "Ni", "Ni", "Ni", "Ni", "Ni", "Ni", "Ni", "Ni", "Ni", "Ni", "Ni", "Ni", "Ni", "Ni", "Ni", "Ni", "Ni", "Ni", "Ni", "Ni", "Ni", "Ni", "Ni", "Ni", "Ni", "Ni", "Ni", "Ni", "Ni", "Ni", "Ni", "Ni", "Ni", "Ni", "Ni", "Ni", "Ni", "Ni", "Ni", "Ni", "Ni", "Ni", "Ni", "Ni", "Ni", "Ni", "Ni", "Ni", "Ni", "Ni", "Ni", "Ni", "Ni", "Ni", "Ni", "Ni", "Ni", "Ni", "Ni", "K", "Ni", "Ni", "Ni", "Ni", "Ni", "Ni", "Ni", "Ni", "Ni", "Ni", "Ni", "Ni", "Ni", "Ni", "Ni", "Ni", "Ni", "Ni", "Ni", "Ni", "Ni", "Ni", "Ni", "Ni", "Ni", "Ni", "Ni", "Ni", "Ni"], "cell": [[7.378801, 0.0, 0.0], [0.0, 7.378801, 0.0], [0.0, 0.0, 19.057389]], "positions": [[3.066922, 4.99721, 14.395782], [4.305475, 1.200134, 15.491931], [3.15814, 3.227363, 15.961851], [4.305475, 5.367499, 16.460431], [3.111416, 7.364992, 17.209949], [4.305475, 2.044756, 17.751594], [3.056504, 4.119518, 18.211511], [4.305475, 6.114392, 18.880652], [0.616074, 0.807517, 0.386691], [1.842961, 2.895812, 0.919948], [0.616074, 4.925096, 1.540542], [1.844226, 6.953662, 2.131016], [0.616074, 1.654305, 2.626268], [1.845839, 3.704589, 3.252349], [0.616074, 5.702235, 3.888899], [1.845683, 0.459437, 4.381082], [1.88901, 6.99722, 13.686013], [3.067732, 1.749081, 13.431807], [1.841893, 3.747021, 12.712882], [3.092308, 5.753254, 12.076592], [1.866244, 0.478001, 11.508005], [3.076095, 2.511391, 11.012438], [1.847559, 4.532913, 10.372699], [3.08395, 6.614377, 9.825], [1.849857, 1.285469, 9.231196], [3.077104, 3.302968, 8.650782], [1.84758, 5.37398, 8.125993], [3.078805, 0.060288, 7.520028], [1.846479, 2.061966, 6.892104], [3.076477, 4.166111, 6.370695], [1.848653, 6.154281, 5.906569], [3.077417, 2.437843, 4.870255], [5.544027, 4.99721, 14.395782], [6.668048, 0.923753, 15.470394], [5.452809, 3.227363, 15.961851], [6.737392, 5.471773, 16.464158], [5.499534, 7.364992, 17.209949], [6.746697, 2.029189, 17.74296], [5.554445, 4.119518, 18.211511], [6.763528, 6.133888, 18.87197], [3.082337, 0.798483, 0.411254], [4.305475, 2.901769, 0.927391], [3.071497, 4.915393, 1.533911], [4.305475, 6.949154, 2.132432], [3.075754, 1.656874, 2.635344], [4.305475, 3.708971, 3.251953], [3.076063, 5.702721, 3.890376], [4.305475, 0.456943, 4.386827], [4.305475, 6.985636, 13.847433], [5.543217, 1.749081, 13.431807], [4.305475, 3.727629, 12.754444], [5.518641, 5.753254, 12.076592], [4.305475, 0.48041, 11.601308], [5.534854, 2.511391, 11.012438], [4.305475, 4.52206, 10.388641], [5.526999, 6.614377, 9.825], [4.305475, 1.282104, 9.267078], [5.533845, 3.302968, 8.650782], [4.305475, 5.365747, 8.132429], [5.532144, 0.060288, 7.520028], [4.305475, 2.05801, 6.903013], [5.534472, 4.166111, 6.370695], [4.305475, 6.151538, 5.911594], [5.533532, 2.437843, 4.870255], [0.616074, 5.24516, 14.356031], [1.942902, 0.923753, 15.470394], [0.616074, 3.133665, 15.425228], [1.873557, 5.471773, 16.464158], [0.616074, 7.384577, 17.183326], [1.864252, 2.029189, 17.74296], [0.616074, 4.13388, 18.22786], [1.847421, 6.133888, 18.87197], [5.528612, 0.798483, 0.411254], [6.767988, 2.895812, 0.919948], [5.539452, 4.915393, 1.533911], [6.766723, 6.953662, 2.131016], [5.535195, 1.656874, 2.635344], [6.76511, 3.704589, 3.252349], [5.534886, 5.702721, 3.890376], [6.765267, 0.459437, 4.381082], [6.72194, 6.99722, 13.686013], [0.616074, 1.609818, 13.226286], [6.769056, 3.747021, 12.712882], [0.616074, 5.775391, 12.030374], [6.744705, 0.478001, 11.508005], [0.616074, 2.513598, 10.970144], [6.76339, 4.532913, 10.372699], [0.616074, 6.622023, 9.801343], [6.761092, 1.285469, 9.231196], [0.616074, 3.308419, 8.640469], [6.763369, 5.37398, 8.125993], [0.616074, 0.063469, 7.504691], [6.76447, 2.061966, 6.892104], [0.616074, 4.169497, 6.361164], [6.762296, 6.154281, 5.906569], [0.616074, 2.436505, 4.865483]]}}, {"cell": "Σ9(221) tilt boundary with one K", "site": "in place of one Ni, 0.5 Å from site 3, with like sites only 2.46 Å apart, 13 neighbours at 2.48–2.93 Å and the next at 3.51", "energy_from_the_grain_eV": -1.034, "dft_version": "0.2.0", "k_mesh": [5, 5, 2], "energy_eV": -556831.111732544, "stress_GPa": [[-1.1353, -0.0, -0.0], [-0.0, -2.3099, 0.7297], [-0.0, 0.7297, -3.8951]], "total_site_moment_bohr_magnetons": 74.61, "start_made_by": "relaxation in the learned potential PET-OMat", "start_angstrom": {"symbols": ["Ni", "Ni", "Ni", "Ni", "Ni", "Ni", "Ni", "Ni", "Ni", "Ni", "Ni", "Ni", "Ni", "Ni", "Ni", "Ni", "Ni", "Ni", "Ni", "Ni", "Ni", "Ni", "Ni", "Ni", "Ni", "Ni", "Ni", "Ni", "K", "Ni", "Ni", "Ni", "Ni", "Ni", "Ni", "Ni", "Ni", "Ni", "Ni", "Ni", "Ni", "Ni", "Ni", "Ni", "Ni", "Ni", "Ni", "Ni", "Ni", "Ni", "Ni", "Ni", "Ni", "Ni", "Ni", "Ni", "Ni", "Ni", "Ni", "Ni", "Ni", "Ni", "Ni", "Ni", "Ni", "Ni", "Ni", "Ni", "Ni", "Ni", "Ni", "Ni", "Ni", "Ni", "Ni", "Ni", "Ni", "Ni", "Ni", "Ni", "Ni", "Ni", "Ni", "Ni", "Ni", "Ni", "Ni", "Ni", "Ni", "Ni", "Ni", "Ni", "Ni", "Ni", "Ni", "Ni"], "cell": [[7.378801, 0.0, 0.0], [0.0, 7.378801, 0.0], [0.0, 0.0, 19.057389]], "positions": [[3.078424, 4.924891, 14.394292], [4.309475, 1.316247, 15.419292], [3.077998, 3.283961, 15.943805], [4.306756, 5.427794, 16.401237], [3.075553, 7.423476, 17.028338], [4.308807, 2.095213, 17.67068], [3.077918, 4.183986, 18.173131], [4.304783, 6.224552, 18.760932], [0.612573, 0.866705, 0.297126], [1.845874, 2.959708, 0.84432], [0.61367, 5.008236, 1.423136], [1.845874, 7.008501, 2.001024], [0.611466, 1.72987, 2.536079], [1.845874, 3.805188, 3.127444], [0.61408, 5.778215, 3.844924], [1.845874, 0.492911, 4.179377], [1.845874, 6.916181, 13.971423], [3.078602, 1.63214, 13.39101], [1.845874, 3.63108, 12.791105], [3.07522, 5.691647, 12.190958], [1.845874, 0.367586, 11.689553], [3.079212, 2.412159, 11.058851], [1.845874, 4.431695, 10.478543], [3.074608, 6.492344, 9.954863], [1.845874, 1.150287, 9.404575], [3.087459, 3.220053, 8.734756], [1.845874, 5.233248, 8.200924], [3.155048, -0.19216, 7.72648], [1.845874, 1.654246, 6.667012], [3.103177, 4.214358, 6.405507], [1.845874, 6.175341, 5.898563], [3.156391, 2.650854, 4.710408], [5.535275, 4.936214, 14.384037], [6.761075, 1.316247, 15.419292], [5.535275, 3.289888, 15.936792], [6.763794, 5.427794, 16.401237], [5.535275, 7.424843, 17.040704], [6.761743, 2.095213, 17.67068], [5.535275, 4.189929, 18.171031], [6.765767, 6.224552, 18.760932], [3.079176, 0.866705, 0.297126], [4.311954, 2.959902, 0.849139], [3.078079, 5.008236, 1.423136], [4.30012, 7.030666, 2.072841], [3.080283, 1.72987, 2.536079], [4.331299, 3.831049, 3.116469], [3.077668, 5.778215, 3.844924], [4.28546, 0.548787, 4.373292], [4.305066, 6.922297, 13.946654], [5.535275, 1.627592, 13.378495], [4.308379, 3.633494, 12.788149], [5.535275, 5.707148, 12.165254], [4.304887, 0.379002, 11.642149], [5.535275, 2.407192, 11.043631], [4.315011, 4.448006, 10.486245], [5.535275, 6.536329, 9.894578], [4.292693, 1.194716, 9.302542], [5.535275, 3.211023, 8.715287], [4.33222, 5.240822, 8.209386], [5.535275, -0.008435, 7.583654], [4.385573, 2.035245, 6.889215], [5.535275, 4.172993, 6.404346], [4.312706, 6.196021, 5.907341], [5.535275, 2.550188, 4.802103], [0.613325, 4.924891, 14.394292], [1.845874, 1.322501, 15.420262], [0.613751, 3.283961, 15.943805], [1.845874, 5.422724, 16.399586], [0.616196, 7.423476, 17.028338], [1.845874, 2.095787, 17.667493], [0.613831, 4.183986, 18.173131], [1.845874, 6.216096, 18.748522], [5.535275, 0.865317, 0.323011], [6.758596, 2.959902, 0.849139], [5.535275, 5.025823, 1.423556], [6.77043, 7.030666, 2.072841], [5.535275, 1.720738, 2.580616], [6.739251, 3.831049, 3.116469], [5.535275, 5.814571, 3.842469], [6.785089, 0.548787, 4.373292], [6.765483, 6.922297, 13.946654], [0.613147, 1.63214, 13.39101], [6.762171, 3.633494, 12.788149], [0.616528, 5.691647, 12.190958], [6.765663, 0.379002, 11.642149], [0.612537, 2.412159, 11.058851], [6.755539, 4.448006, 10.486245], [0.617141, 6.492344, 9.954863], [6.777857, 1.194716, 9.302542], [0.60429, 3.220053, 8.734756], [6.73833, 5.240822, 8.209386], [0.536701, -0.19216, 7.72648], [6.684977, 2.035245, 6.889215], [0.588572, 4.214358, 6.405507], [6.757844, 6.196021, 5.907341], [0.535358, 2.650854, 4.710408]]}, "relaxed_by_dft_angstrom": {"symbols": ["Ni", "Ni", "Ni", "Ni", "Ni", "Ni", "Ni", "Ni", "Ni", "Ni", "Ni", "Ni", "Ni", "Ni", "Ni", "Ni", "Ni", "Ni", "Ni", "Ni", "Ni", "Ni", "Ni", "Ni", "Ni", "Ni", "Ni", "Ni", "K", "Ni", "Ni", "Ni", "Ni", "Ni", "Ni", "Ni", "Ni", "Ni", "Ni", "Ni", "Ni", "Ni", "Ni", "Ni", "Ni", "Ni", "Ni", "Ni", "Ni", "Ni", "Ni", "Ni", "Ni", "Ni", "Ni", "Ni", "Ni", "Ni", "Ni", "Ni", "Ni", "Ni", "Ni", "Ni", "Ni", "Ni", "Ni", "Ni", "Ni", "Ni", "Ni", "Ni", "Ni", "Ni", "Ni", "Ni", "Ni", "Ni", "Ni", "Ni", "Ni", "Ni", "Ni", "Ni", "Ni", "Ni", "Ni", "Ni", "Ni", "Ni", "Ni", "Ni", "Ni", "Ni", "Ni", "Ni"], "cell": [[7.378801, 0.0, 0.0], [0.0, 7.378801, 0.0], [0.0, 0.0, 19.057389]], "positions": [[3.077639, 4.927531, 14.395307], [4.309392, 1.315054, 15.420638], [3.077457, 3.284505, 15.940168], [4.306521, 5.428427, 16.403042], [3.075399, 7.425417, 17.031229], [4.308425, 2.098574, 17.670504], [3.078108, 4.183821, 18.174877], [4.305405, 6.223142, 18.763116], [0.612756, 0.868272, 0.297851], [1.845874, 2.962205, 0.850131], [0.61427, 5.006243, 1.429537], [1.845874, 7.007351, 1.99871], [0.612482, 1.728475, 2.538364], [1.845874, 3.8038, 3.142706], [0.615669, 5.781516, 3.845064], [1.845874, 0.487535, 4.177921], [1.845874, 6.916158, 13.96349], [3.078317, 1.635153, 13.391532], [1.845874, 3.635681, 12.787362], [3.075944, 5.693959, 12.187204], [1.845874, 0.371148, 11.685963], [3.078229, 2.415986, 11.05719], [1.845874, 4.438163, 10.474638], [3.074486, 6.49849, 9.950438], [1.845874, 1.157682, 9.398505], [3.082238, 3.222542, 8.728364], [1.845874, 5.23898, 8.196761], [3.160512, -0.183477, 7.723907], [1.845874, 1.618321, 6.637628], [3.102032, 4.211486, 6.394972], [1.845874, 6.165097, 5.899552], [3.158257, 2.63888, 4.715678], [5.535275, 4.939413, 14.387365], [6.761158, 1.315054, 15.420638], [5.535275, 3.290833, 15.933392], [6.764029, 5.428427, 16.403042], [5.535275, 7.426257, 17.04447], [6.762125, 2.098574, 17.670504], [5.535275, 4.19109, 18.171996], [6.765145, 6.223142, 18.763116], [3.078993, 0.868272, 0.297851], [4.311903, 2.961021, 0.851268], [3.077479, 5.006243, 1.429537], [4.302418, 7.029452, 2.067163], [3.079267, 1.728475, 2.538364], [4.330973, 3.825811, 3.126883], [3.076079, 5.781516, 3.845064], [4.291387, 0.538662, 4.357085], [4.304293, 6.922708, 13.943094], [5.535275, 1.630543, 13.381585], [4.307748, 3.637015, 12.789505], [5.535275, 5.706643, 12.166779], [4.30435, 0.382094, 11.645007], [5.535275, 2.409001, 11.047981], [4.314943, 4.449355, 10.484427], [5.535275, 6.537053, 9.898315], [4.293401, 1.197603, 9.30612], [5.535275, 3.213356, 8.721995], [4.328628, 5.241456, 8.205692], [5.535275, -0.010864, 7.585659], [4.386984, 2.043161, 6.901927], [5.535275, 4.169472, 6.406845], [4.311816, 6.194827, 5.908341], [5.535275, 2.534713, 4.815593], [0.61411, 4.927531, 14.395307], [1.845874, 1.318727, 15.421481], [0.614292, 3.284505, 15.940168], [1.845874, 5.423286, 16.400337], [0.61635, 7.425417, 17.031229], [1.845874, 2.098617, 17.669417], [0.61364, 4.183821, 18.174877], [1.845874, 6.213906, 18.750148], [5.535275, 0.867616, 0.318897], [6.758647, 2.961021, 0.851268], [5.535275, 5.018942, 1.431417], [6.768132, 7.029452, 2.067163], [5.535275, 1.721173, 2.576371], [6.739577, 3.825811, 3.126883], [5.535275, 5.807308, 3.843352], [6.779163, 0.538662, 4.357085], [6.766257, 6.922708, 13.943094], [0.613432, 1.635153, 13.391532], [6.762802, 3.637015, 12.789505], [0.615805, 5.693959, 12.187204], [6.7662, 0.382094, 11.645007], [0.61352, 2.415986, 11.05719], [6.755606, 4.449355, 10.484427], [0.617263, 6.49849, 9.950438], [6.777149, 1.197603, 9.30612], [0.609511, 3.222542, 8.728364], [6.741922, 5.241456, 8.205692], [0.531237, -0.183477, 7.723907], [6.683566, 2.043161, 6.901927], [0.589717, 4.211486, 6.394972], [6.758733, 6.194827, 5.908341], [0.533492, 2.63888, 4.715678]]}}, {"cell": "clean Σ5(100) twist boundary", "dft_version": "0.2.0", "k_mesh": [4, 4, 2], "energy_eV": -584519.1276178955, "stress_GPa": [[1.8382, 0.0, -0.0], [0.0, 1.8382, -0.0], [-0.0, -0.0, 0.2944]], "total_site_moment_bohr_magnetons": 81.76, "start_made_by": "relaxation in the learned potential PET-OMat", "start_angstrom": {"symbols": ["Ni", "Ni", "Ni", "Ni", "Ni", "Ni", "Ni", "Ni", "Ni", "Ni", "Ni", "Ni", "Ni", "Ni", "Ni", "Ni", "Ni", "Ni", "Ni", "Ni", "Ni", "Ni", "Ni", "Ni", "Ni", "Ni", "Ni", "Ni", "Ni", "Ni", "Ni", "Ni", "Ni", "Ni", "Ni", "Ni", "Ni", "Ni", "Ni", "Ni", "Ni", "Ni", "Ni", "Ni", "Ni", "Ni", "Ni", "Ni", "Ni", "Ni", "Ni", "Ni", "Ni", "Ni", "Ni", "Ni", "Ni", "Ni", "Ni", "Ni", "Ni", "Ni", "Ni", "Ni", "Ni", "Ni", "Ni", "Ni", "Ni", "Ni", "Ni", "Ni", "Ni", "Ni", "Ni", "Ni", "Ni", "Ni", "Ni", "Ni", "Ni", "Ni", "Ni", "Ni", "Ni", "Ni", "Ni", "Ni", "Ni", "Ni", "Ni", "Ni", "Ni", "Ni", "Ni", "Ni", "Ni", "Ni", "Ni", "Ni"], "cell": [[7.378801, -2.4596, 0.0], [2.4596, 7.378801, 0.0], [0.0, 0.0, 17.910358]], "positions": [[7.440753, 2.481685, 14.490384], [2.401467, 2.464454, 14.490384], [2.470125, 4.872627, 14.490384], [4.92111, 2.47307, 14.270208], [7.372094, 0.073512, 14.490384], [8.627154, 3.716359, 16.165516], [3.704799, 3.686226, 16.165516], [6.13742, 1.259913, 16.165516], [1.215066, 1.22978, 16.165516], [8.61051, 1.243269, 16.227133], [7.38071, -2.446131, 0.010575], [7.368825, 0.003515, 0.010575], [7.370756, 2.484954, 0.010575], [2.471463, 2.461185, 0.010575], [2.473394, 4.942624, 0.010575], [1.215066, 1.22978, 1.765991], [8.61051, 1.243269, 1.704374], [8.627154, 3.716359, 1.765991], [3.704799, 3.686226, 1.765991], [6.13742, 1.259913, 1.765991], [2.401467, 2.464454, 3.441123], [2.470125, 4.872627, 3.441123], [7.38071, -2.446131, 3.661299], [7.372094, 0.073512, 3.441123], [7.440753, 2.481685, 3.441123], [2.750388, 5.713415, 12.396301], [7.091832, -0.767276, 12.396301], [6.599965, 2.761948, 12.396301], [8.61051, 1.243269, 12.616478], [3.242254, 2.184191, 12.396301], [6.909568, 1.00253, 10.72117], [1.472448, 2.001927, 10.72117], [8.369771, 2.944212, 10.72117], [2.932652, 3.943609, 10.72117], [7.38071, -2.446131, 10.659552], [8.61051, 1.243269, 8.965753], [3.184296, 2.223574, 8.965753], [2.711005, 5.655456, 8.965753], [7.131214, -0.709317, 8.965753], [6.657924, 2.722565, 8.965753], [2.932652, 3.943609, 7.210337], [4.92111, 2.47307, 7.271954], [6.909568, 1.00253, 7.210337], [1.472448, 2.001927, 7.210337], [8.369771, 2.944212, 7.210337], [7.091832, -0.767276, 5.535205], [6.599965, 2.761948, 5.535205], [8.61051, 1.243269, 5.315029], [3.242254, 2.184191, 5.535205], [2.750388, 5.713415, 5.535205], [2.521552, 0.022085, 14.490384], [7.320667, 4.924054, 14.490384], [4.929725, -0.046574, 14.490384], [7.38071, -2.446131, 14.270208], [4.912494, 4.992713, 14.490384], [3.707953, 1.256759, 16.165516], [6.164399, -1.232974, 16.165516], [3.67782, 6.179113, 16.165516], [6.134266, 3.68938, 16.165516], [3.69131, -1.216331, 16.227133], [4.92111, 2.47307, 0.010575], [4.909225, 4.922716, 0.010575], [2.451556, 0.025354, 0.010575], [7.390664, 4.920785, 0.010575], [4.932995, 0.023423, 0.010575], [6.134266, 3.68938, 1.765991], [3.69131, -1.216331, 1.704374], [3.707953, 1.256759, 1.765991], [6.164399, -1.232974, 1.765991], [3.67782, 6.179113, 1.765991], [7.320667, 4.924054, 3.441123], [4.929725, -0.046574, 3.441123], [4.92111, 2.47307, 3.661299], [4.912494, 4.992713, 3.441123], [2.521552, 0.022085, 3.441123], [5.209988, 0.794214, 12.396301], [4.632232, 4.151925, 12.396301], [1.680764, 0.302347, 12.396301], [3.69131, -1.216331, 12.616478], [8.161455, 4.643792, 12.396301], [4.449968, 5.921731, 10.72117], [6.391649, 4.461528, 10.72117], [3.450571, 0.484611, 10.72117], [5.392252, -0.975592, 10.72117], [4.92111, 2.47307, 10.659552], [3.69131, -1.216331, 8.965753], [8.103496, 4.683174, 8.965753], [5.170605, 0.736255, 8.965753], [4.671614, 4.209884, 8.965753], [1.738723, 0.262965, 8.965753], [5.392252, -0.975592, 7.210337], [7.38071, -2.446131, 7.271954], [4.449968, 5.921731, 7.210337], [6.391649, 4.461528, 7.210337], [3.450571, 0.484611, 7.210337], [4.632232, 4.151925, 5.535205], [1.680764, 0.302347, 5.535205], [3.69131, -1.216331, 5.315029], [8.161455, 4.643792, 5.535205], [5.209988, 0.794214, 5.535205]]}, "relaxed_by_dft_angstrom": {"symbols": ["Ni", "Ni", "Ni", "Ni", "Ni", "Ni", "Ni", "Ni", "Ni", "Ni", "Ni", "Ni", "Ni", "Ni", "Ni", "Ni", "Ni", "Ni", "Ni", "Ni", "Ni", "Ni", "Ni", "Ni", "Ni", "Ni", "Ni", "Ni", "Ni", "Ni", "Ni", "Ni", "Ni", "Ni", "Ni", "Ni", "Ni", "Ni", "Ni", "Ni", "Ni", "Ni", "Ni", "Ni", "Ni", "Ni", "Ni", "Ni", "Ni", "Ni", "Ni", "Ni", "Ni", "Ni", "Ni", "Ni", "Ni", "Ni", "Ni", "Ni", "Ni", "Ni", "Ni", "Ni", "Ni", "Ni", "Ni", "Ni", "Ni", "Ni", "Ni", "Ni", "Ni", "Ni", "Ni", "Ni", "Ni", "Ni", "Ni", "Ni", "Ni", "Ni", "Ni", "Ni", "Ni", "Ni", "Ni", "Ni", "Ni", "Ni", "Ni", "Ni", "Ni", "Ni", "Ni", "Ni", "Ni", "Ni", "Ni", "Ni"], "cell": [[7.378801, -2.4596, 0.0], [2.4596, 7.378801, 0.0], [0.0, 0.0, 17.910358]], "positions": [[7.438631, 2.476388, 14.48722], [2.403589, 2.469751, 14.48722], [2.464828, 4.874749, 14.48722], [4.92111, 2.47307, 14.270593], [7.377391, 0.07139, 14.48722], [8.626785, 3.713868, 16.164908], [3.702307, 3.686595, 16.164908], [6.139912, 1.259544, 16.164908], [1.215434, 1.232271, 16.164908], [8.61051, 1.24327, 16.226609], [7.38071, -2.446131, 0.010574], [7.368129, 0.004478, 0.010574], [7.371718, 2.485651, 0.010574], [2.470501, 2.460488, 0.010574], [2.474091, 4.941661, 0.010574], [1.215434, 1.232271, 1.766598], [8.61051, 1.24327, 1.704898], [8.626785, 3.713868, 1.766598], [3.702307, 3.686595, 1.766598], [6.139912, 1.259544, 1.766598], [2.403589, 2.469751, 3.444287], [2.464828, 4.874749, 3.444287], [7.38071, -2.446131, 3.660914], [7.377391, 0.07139, 3.444287], [7.438631, 2.476388, 3.444287], [2.744877, 5.714895, 12.399466], [7.097343, -0.768756, 12.399466], [6.598485, 2.756437, 12.399466], [8.61051, 1.24327, 12.616093], [3.243735, 2.189702, 12.399466], [6.907353, 1.003731, 10.721777], [1.471248, 1.999712, 10.721777], [8.370971, 2.946427, 10.721777], [2.934866, 3.942408, 10.721777], [7.38071, -2.446131, 10.660077], [8.61051, 1.24327, 8.965753], [3.184647, 2.222439, 8.965753], [2.71214, 5.655807, 8.965753], [7.13008, -0.709668, 8.965753], [6.657572, 2.7237, 8.965753], [2.934866, 3.942408, 7.209729], [4.92111, 2.47307, 7.27143], [6.907353, 1.003731, 7.209729], [1.471248, 1.999712, 7.209729], [8.370971, 2.946427, 7.209729], [7.097343, -0.768756, 5.532041], [6.598485, 2.756437, 5.532041], [8.61051, 1.24327, 5.315414], [3.243735, 2.189702, 5.532041], [2.744877, 5.714895, 5.532041], [2.51943, 0.016788, 14.48722], [7.322789, 4.929351, 14.48722], [4.924429, -0.044452, 14.48722], [7.38071, -2.446131, 14.270593], [4.917791, 4.990591, 14.48722], [3.707585, 1.254267, 16.164908], [6.161908, -1.232606, 16.164908], [3.680312, 6.178745, 16.164908], [6.134635, 3.691872, 16.164908], [3.69131, -1.216331, 16.226609], [4.92111, 2.47307, 0.010574], [4.908528, 4.923678, 0.010574], [2.452518, 0.026051, 0.010574], [7.389702, 4.920088, 0.010574], [4.933691, 0.022461, 0.010574], [6.134635, 3.691872, 1.766598], [3.69131, -1.216331, 1.704898], [3.707585, 1.254267, 1.766598], [6.161908, -1.232606, 1.766598], [3.680312, 6.178745, 1.766598], [7.322789, 4.929351, 3.444287], [4.924429, -0.044452, 3.444287], [4.92111, 2.47307, 3.660914], [4.917791, 4.990591, 3.444287], [2.51943, 0.016788, 3.444287], [5.204477, 0.795695, 12.399466], [4.637742, 4.150444, 12.399466], [1.679284, 0.296837, 12.399466], [3.69131, -1.216331, 12.616093], [8.162935, 4.649302, 12.399466], [4.447753, 5.922931, 10.721777], [6.390448, 4.459313, 10.721777], [3.451771, 0.486826, 10.721777], [5.394467, -0.976792, 10.721777], [4.92111, 2.47307, 10.660077], [3.69131, -1.216331, 8.965753], [8.103848, 4.68204, 8.965753], [5.17174, 0.736607, 8.965753], [4.670479, 4.209532, 8.965753], [1.738372, 0.264099, 8.965753], [5.394467, -0.976792, 7.209729], [7.38071, -2.446131, 7.27143], [4.447753, 5.922931, 7.209729], [6.390448, 4.459313, 7.209729], [3.451771, 0.486826, 7.209729], [4.637742, 4.150444, 5.532041], [1.679284, 0.296837, 5.532041], [3.69131, -1.216331, 5.315414], [8.162935, 4.649302, 5.532041], [5.204477, 0.795695, 5.532041]]}}, {"cell": "Σ5(100) twist boundary with one K", "site": "in place of one Ni, 0.3 Å from site 1, with like sites only 2.27 Å apart, 11 neighbours at 2.34–2.95 Å and the next at 3.19", "energy_from_the_grain_eV": -1.671, "dft_version": "0.2.0", "k_mesh": [4, 4, 2], "energy_eV": -580212.4069386245, "stress_GPa": [[-0.3387, -0.0276, -0.1236], [-0.0276, -1.0411, -0.3261], [-0.1236, -0.3261, -2.4842]], "total_site_moment_bohr_magnetons": 79.66, "start_made_by": "relaxation in the learned potential PET-OMat", "start_angstrom": {"symbols": ["Ni", "Ni", "Ni", "Ni", "Ni", "Ni", "Ni", "Ni", "Ni", "Ni", "Ni", "Ni", "Ni", "Ni", "Ni", "Ni", "Ni", "Ni", "Ni", "Ni", "Ni", "Ni", "Ni", "Ni", "Ni", "Ni", "K", "Ni", "Ni", "Ni", "Ni", "Ni", "Ni", "Ni", "Ni", "Ni", "Ni", "Ni", "Ni", "Ni", "Ni", "Ni", "Ni", "Ni", "Ni", "Ni", "Ni", "Ni", "Ni", "Ni", "Ni", "Ni", "Ni", "Ni", "Ni", "Ni", "Ni", "Ni", "Ni", "Ni", "Ni", "Ni", "Ni", "Ni", "Ni", "Ni", "Ni", "Ni", "Ni", "Ni", "Ni", "Ni", "Ni", "Ni", "Ni", "Ni", "Ni", "Ni", "Ni", "Ni", "Ni", "Ni", "Ni", "Ni", "Ni", "Ni", "Ni", "Ni", "Ni", "Ni", "Ni", "Ni", "Ni", "Ni", "Ni", "Ni", "Ni", "Ni", "Ni", "Ni"], "cell": [[7.378801, -2.4596, 0.0], [2.4596, 7.378801, 0.0], [0.0, 0.0, 17.910358]], "positions": [[7.469033, 2.663282, 14.464695], [2.458681, 2.549043, 14.533015], [2.503627, 4.896601, 14.537049], [4.936695, 2.531753, 14.30378], [7.48472, 0.30755, 14.721104], [8.659708, 3.793975, 16.237313], [3.762794, 3.761297, 16.211162], [6.155697, 1.41173, 16.234454], [1.276278, 1.28692, 16.189474], [8.687748, 1.374058, 16.325243], [7.433424, -2.358125, 0.037062], [7.411455, 0.092125, 0.023561], [7.403128, 2.588956, 0.054826], [2.510292, 2.538993, 0.050698], [2.531076, 5.030188, 0.066004], [1.254028, 1.313919, 1.790709], [8.636448, 1.329121, 1.719635], [8.668131, 3.801775, 1.778122], [3.748224, 3.769355, 1.787591], [6.18386, 1.340857, 1.786773], [2.443334, 2.571335, 3.427601], [2.499173, 4.947919, 3.429432], [7.406602, -2.404007, 3.65412], [7.409301, 0.140539, 3.459431], [7.488553, 2.57461, 3.476978], [2.829342, 5.715644, 12.412277], [7.031908, -0.795288, 12.686442], [6.475183, 2.504755, 12.376964], [8.693259, 1.445549, 12.647668], [3.060686, 2.217094, 12.371787], [6.806532, 0.954121, 10.612431], [1.456746, 1.931314, 10.623141], [8.330838, 2.844326, 10.661763], [2.897848, 3.903922, 10.683874], [7.346347, -2.581323, 10.621533], [8.561046, 1.160377, 8.924261], [3.146584, 2.164598, 8.896591], [2.675702, 5.565473, 8.913274], [7.077454, -0.803577, 8.963477], [6.601446, 2.665029, 8.913423], [2.892908, 3.867942, 7.172539], [4.871012, 2.405387, 7.233995], [6.871544, 0.922023, 7.192007], [1.421124, 1.924336, 7.175548], [8.328049, 2.872879, 7.190402], [7.050772, -0.826005, 5.494123], [6.557278, 2.662607, 5.533586], [8.59641, 1.206074, 5.310663], [3.199499, 2.092918, 5.496399], [2.702994, 5.656239, 5.539995], [2.574452, 0.105326, 14.463409], [7.393928, 5.082551, 14.551351], [4.958312, 0.102121, 14.574194], [7.478275, -2.601148, 14.444754], [4.950273, 5.056614, 14.47094], [3.727831, 1.344744, 16.217148], [6.219754, -1.137397, 16.192381], [3.756172, 6.21878, 16.227937], [6.173353, 3.807821, 16.192181], [3.723669, -1.117565, 16.251812], [4.960239, 2.572331, 0.054144], [4.961687, 5.011001, 0.051888], [2.495093, 0.106023, 0.049371], [7.427986, 5.017775, 0.037151], [4.973673, 0.111637, 0.033779], [6.174923, 3.773598, 1.800595], [3.726526, -1.128403, 1.727863], [3.748081, 1.334209, 1.779507], [6.208707, -1.147764, 1.769097], [3.730285, 6.269252, 1.799559], [7.368372, 5.02976, 3.427245], [4.967791, 0.023504, 3.431891], [4.945546, 2.506711, 3.657151], [4.950478, 5.063889, 3.46541], [2.574497, 0.12212, 3.484695], [4.859206, 0.794969, 12.385034], [4.623617, 4.068763, 12.400467], [1.856514, 0.114741, 12.310423], [3.764806, -1.369924, 12.602363], [8.049131, 4.254726, 12.516345], [4.452042, 5.814391, 10.65881], [6.370795, 4.325036, 10.718217], [3.40509, 0.426996, 10.59684], [5.29658, -1.083982, 10.651172], [4.832782, 2.407756, 10.61133], [3.6449, -1.318408, 8.908923], [8.063788, 4.596858, 8.940679], [5.125393, 0.657386, 8.909273], [4.634252, 4.129088, 8.921507], [1.679499, 0.183274, 8.920052], [5.360365, -1.058685, 7.180032], [7.323542, -2.513009, 7.242929], [4.412264, 5.845392, 7.183665], [6.354138, 4.383706, 7.167167], [3.406392, 0.409686, 7.190728], [4.592799, 4.090489, 5.493195], [1.630334, 0.208467, 5.535401], [3.679392, -1.251544, 5.313208], [8.123231, 4.554963, 5.49265], [5.163399, 0.733015, 5.543817]]}, "relaxed_by_dft_angstrom": {"symbols": ["Ni", "Ni", "Ni", "Ni", "Ni", "Ni", "Ni", "Ni", "Ni", "Ni", "Ni", "Ni", "Ni", "Ni", "Ni", "Ni", "Ni", "Ni", "Ni", "Ni", "Ni", "Ni", "Ni", "Ni", "Ni", "Ni", "K", "Ni", "Ni", "Ni", "Ni", "Ni", "Ni", "Ni", "Ni", "Ni", "Ni", "Ni", "Ni", "Ni", "Ni", "Ni", "Ni", "Ni", "Ni", "Ni", "Ni", "Ni", "Ni", "Ni", "Ni", "Ni", "Ni", "Ni", "Ni", "Ni", "Ni", "Ni", "Ni", "Ni", "Ni", "Ni", "Ni", "Ni", "Ni", "Ni", "Ni", "Ni", "Ni", "Ni", "Ni", "Ni", "Ni", "Ni", "Ni", "Ni", "Ni", "Ni", "Ni", "Ni", "Ni", "Ni", "Ni", "Ni", "Ni", "Ni", "Ni", "Ni", "Ni", "Ni", "Ni", "Ni", "Ni", "Ni", "Ni", "Ni", "Ni", "Ni", "Ni", "Ni"], "cell": [[7.378801, -2.4596, 0.0], [2.4596, 7.378801, 0.0], [0.0, 0.0, 17.910358]], "positions": [[7.474915, 2.657901, 14.45518], [2.448748, 2.565696, 14.532489], [2.512333, 4.915954, 14.536017], [4.938574, 2.53278, 14.295483], [7.464747, 0.290973, 14.726362], [8.662993, 3.796602, 16.23316], [3.762597, 3.766301, 16.208765], [6.151365, 1.409769, 16.228001], [1.279822, 1.292307, 16.194314], [8.678638, 1.374322, 16.309836], [7.435908, -2.352689, 0.038456], [7.413448, 0.096028, 0.029443], [7.40377, 2.58752, 0.050222], [2.511314, 2.54641, 0.047324], [2.530222, 5.034954, 0.056647], [1.259783, 1.319388, 1.789112], [8.639516, 1.3398, 1.7194], [8.672149, 3.804906, 1.777195], [3.750617, 3.776828, 1.782706], [6.186245, 1.34597, 1.789487], [2.448313, 2.584623, 3.425467], [2.507329, 4.955393, 3.428636], [7.40922, -2.398904, 3.651496], [7.415677, 0.143806, 3.459476], [7.49506, 2.585728, 3.482204], [2.811768, 5.709498, 12.399312], [7.050035, -0.786626, 12.694026], [6.482326, 2.52931, 12.369223], [8.705025, 1.427724, 12.649087], [3.077237, 2.185307, 12.379098], [6.812806, 0.953867, 10.60954], [1.464859, 1.925929, 10.626077], [8.329906, 2.842657, 10.669651], [2.898164, 3.894183, 10.688264], [7.340172, -2.581114, 10.617285], [8.559433, 1.153223, 8.925924], [3.148351, 2.157666, 8.900423], [2.671022, 5.558304, 8.917332], [7.081047, -0.802905, 8.960556], [6.600968, 2.662137, 8.916583], [2.889643, 3.859429, 7.172883], [4.866436, 2.397389, 7.234394], [6.871597, 0.917831, 7.192457], [1.421637, 1.91524, 7.174832], [8.325126, 2.867106, 7.195729], [7.046251, -0.832222, 5.489563], [6.55247, 2.65248, 5.535332], [8.59296, 1.199219, 5.313026], [3.193948, 2.077369, 5.49143], [2.695342, 5.648426, 5.545763], [2.570188, 0.119783, 14.467071], [7.400498, 5.074792, 14.552393], [4.954925, 0.098501, 14.575985], [7.465152, -2.589331, 14.447196], [4.957687, 5.064646, 14.4662], [3.730576, 1.3526, 16.213098], [6.211882, -1.139402, 16.207551], [3.758474, 6.226335, 16.220054], [6.174045, 3.805959, 16.188091], [3.724442, -1.112995, 16.250846], [4.963651, 2.577717, 0.05108], [4.96246, 5.015944, 0.048454], [2.496365, 0.109822, 0.049384], [7.427089, 5.015195, 0.036732], [4.974561, 0.116812, 0.036307], [6.179442, 3.77697, 1.800497], [3.727303, -1.12114, 1.727604], [3.751668, 1.342138, 1.778188], [6.210252, -1.145836, 1.766639], [3.732623, 6.273192, 1.800799], [7.371503, 5.040397, 3.427321], [4.974777, 0.03083, 3.428547], [4.948351, 2.512702, 3.654339], [4.955221, 5.069225, 3.466788], [2.58166, 0.135787, 3.491109], [4.899963, 0.790752, 12.380977], [4.608674, 4.06825, 12.408157], [1.844284, 0.094602, 12.313792], [3.766731, -1.369019, 12.605599], [8.040713, 4.286588, 12.498539], [4.44069, 5.813993, 10.660041], [6.362122, 4.331304, 10.71292], [3.40501, 0.416034, 10.613141], [5.301912, -1.08631, 10.651769], [4.832946, 2.399961, 10.614021], [3.638152, -1.320882, 8.914316], [8.061404, 4.598718, 8.941324], [5.125057, 0.649577, 8.913079], [4.631176, 4.122859, 8.922542], [1.678921, 0.181491, 8.923334], [5.357053, -1.06102, 7.179001], [7.317137, -2.518734, 7.245681], [4.405902, 5.838649, 7.187885], [6.349877, 4.379178, 7.168995], [3.404241, 0.401464, 7.194128], [4.585693, 4.083869, 5.488115], [1.622951, 0.19458, 5.537006], [3.675172, -1.257749, 5.31705], [8.115856, 4.544281, 5.492601], [5.160407, 0.724949, 5.546717]]}}, {"cell": "Σ5(100) twist boundary with one K", "site": "in place of one Ni, 0.1 Å from site 2, 12 neighbours at 2.66–2.72 Å and the next at 3.37", "energy_from_the_grain_eV": -1.578, "dft_version": "0.2.0", "k_mesh": [4, 4, 2], "energy_eV": -580212.3186744371, "stress_GPa": [[-0.6943, -0.0, -0.0], [-0.0, -0.6943, 0.0], [-0.0, 0.0, -2.4172]], "total_site_moment_bohr_magnetons": 79.59, "start_made_by": "relaxation in the learned potential PET-OMat", "start_angstrom": {"symbols": ["Ni", "Ni", "Ni", "K", "Ni", "Ni", "Ni", "Ni", "Ni", "Ni", "Ni", "Ni", "Ni", "Ni", "Ni", "Ni", "Ni", "Ni", "Ni", "Ni", "Ni", "Ni", "Ni", "Ni", "Ni", "Ni", "Ni", "Ni", "Ni", "Ni", "Ni", "Ni", "Ni", "Ni", "Ni", "Ni", "Ni", "Ni", "Ni", "Ni", "Ni", "Ni", "Ni", "Ni", "Ni", "Ni", "Ni", "Ni", "Ni", "Ni", "Ni", "Ni", "Ni", "Ni", "Ni", "Ni", "Ni", "Ni", "Ni", "Ni", "Ni", "Ni", "Ni", "Ni", "Ni", "Ni", "Ni", "Ni", "Ni", "Ni", "Ni", "Ni", "Ni", "Ni", "Ni", "Ni", "Ni", "Ni", "Ni", "Ni", "Ni", "Ni", "Ni", "Ni", "Ni", "Ni", "Ni", "Ni", "Ni", "Ni", "Ni", "Ni", "Ni", "Ni", "Ni", "Ni", "Ni", "Ni", "Ni", "Ni"], "cell": [[7.378801, -2.4596, 0.0], [2.4596, 7.378801, 0.0], [0.0, 0.0, 17.910358]], "positions": [[7.641239, 2.468307, 14.449555], [2.202415, 2.484769, 14.449555], [2.577195, 4.853652, 14.494579], [4.921827, 2.476538, 14.23205], [7.266457, 0.099424, 14.494579], [8.653979, 3.703857, 16.203046], [3.668523, 3.744865, 16.28668], [6.175131, 1.208211, 16.28668], [1.189674, 1.249219, 16.203046], [8.611227, 1.246738, 16.269018], [7.381427, -2.442662, 0.056016], [7.380002, -0.012755, 0.07152], [7.383448, 2.48674, 0.062243], [2.460205, 2.466336, 0.062243], [2.463652, 4.965832, 0.07152], [1.214083, 1.23416, 1.809364], [8.611227, 1.246738, 1.743539], [8.629569, 3.718917, 1.809364], [3.704216, 3.688378, 1.796632], [6.139438, 1.264698, 1.796632], [2.404697, 2.470982, 3.465459], [2.466716, 4.872355, 3.466699], [7.381427, -2.442662, 3.688281], [7.376936, 0.080721, 3.466699], [7.438957, 2.482094, 3.465459], [2.712891, 5.720465, 12.388091], [7.130763, -0.767388, 12.388091], [6.714919, 2.755085, 12.29383], [8.611227, 1.246738, 12.566556], [3.128736, 2.197991, 12.29383], [6.921551, 0.998961, 10.683365], [1.442535, 1.981853, 10.661543], [8.401118, 2.971223, 10.661543], [2.922102, 3.954115, 10.683365], [7.381427, -2.442662, 10.631918], [8.611227, 1.246738, 8.937349], [3.19151, 2.22479, 8.95835], [2.71222, 5.661435, 8.929798], [7.131434, -0.708359, 8.929798], [6.652143, 2.728287, 8.95835], [2.938883, 3.943193, 7.203507], [4.921827, 2.476538, 7.268935], [6.90477, 1.009883, 7.203507], [1.47515, 2.007482, 7.20009], [8.368504, 2.945595, 7.20009], [7.096289, -0.763763, 5.538493], [6.595669, 2.760349, 5.537666], [8.611227, 1.246738, 5.323704], [3.247985, 2.192728, 5.537666], [2.747364, 5.716839, 5.538493], [2.544713, 0.131907, 14.494579], [7.298941, 4.82117, 14.494579], [4.913597, -0.242874, 14.449555], [7.381427, -2.442662, 14.28464], [4.930058, 5.19595, 14.449555], [3.653501, 1.223234, 16.28668], [6.149145, -1.255615, 16.203046], [3.694509, 6.208691, 16.203046], [6.190154, 3.729842, 16.28668], [3.692027, -1.212862, 16.269018], [4.921827, 2.476538, 0.034859], [4.911625, 4.93816, 0.062243], [2.432532, 0.018364, 0.07152], [7.411121, 4.934713, 0.07152], [4.932028, 0.014917, 0.062243], [6.133667, 3.694149, 1.796632], [3.692027, -1.212862, 1.743539], [3.709988, 1.258927, 1.796632], [6.164204, -1.231205, 1.809364], [3.679449, 6.184282, 1.809364], [7.317644, 4.931649, 3.466699], [4.927384, -0.040591, 3.465459], [4.921827, 2.476538, 3.677587], [4.916271, 4.993668, 3.465459], [2.52601, 0.021428, 3.466699], [5.200374, 0.683447, 12.29383], [4.64328, 4.269629, 12.29383], [1.677899, 0.267603, 12.388091], [3.692027, -1.212862, 12.566556], [8.165753, 4.685473, 12.388091], [4.427143, 5.95583, 10.661543], [6.399404, 4.476262, 10.683365], [3.444249, 0.476814, 10.683365], [5.416512, -1.002753, 10.661543], [4.921827, 2.476538, 10.689106], [3.692027, -1.212862, 8.937349], [8.106725, 4.686147, 8.929798], [5.173575, 0.746222, 8.95835], [4.670078, 4.206854, 8.95835], [1.73693, 0.26693, 8.929798], [5.390883, -0.970139, 7.20009], [7.381427, -2.442662, 7.251996], [4.452771, 5.923215, 7.20009], [6.388482, 4.459481, 7.203507], [3.455171, 0.493595, 7.203507], [4.638016, 4.15038, 5.537666], [1.681525, 0.302077, 5.538493], [3.692027, -1.212862, 5.323704], [8.162128, 4.651, 5.538493], [5.205637, 0.802697, 5.537666]]}, "relaxed_by_dft_angstrom": {"symbols": ["Ni", "Ni", "Ni", "K", "Ni", "Ni", "Ni", "Ni", "Ni", "Ni", "Ni", "Ni", "Ni", "Ni", "Ni", "Ni", "Ni", "Ni", "Ni", "Ni", "Ni", "Ni", "Ni", "Ni", "Ni", "Ni", "Ni", "Ni", "Ni", "Ni", "Ni", "Ni", "Ni", "Ni", "Ni", "Ni", "Ni", "Ni", "Ni", "Ni", "Ni", "Ni", "Ni", "Ni", "Ni", "Ni", "Ni", "Ni", "Ni", "Ni", "Ni", "Ni", "Ni", "Ni", "Ni", "Ni", "Ni", "Ni", "Ni", "Ni", "Ni", "Ni", "Ni", "Ni", "Ni", "Ni", "Ni", "Ni", "Ni", "Ni", "Ni", "Ni", "Ni", "Ni", "Ni", "Ni", "Ni", "Ni", "Ni", "Ni", "Ni", "Ni", "Ni", "Ni", "Ni", "Ni", "Ni", "Ni", "Ni", "Ni", "Ni", "Ni", "Ni", "Ni", "Ni", "Ni", "Ni", "Ni", "Ni", "Ni"], "cell": [[7.378801, -2.4596, 0.0], [2.4596, 7.378801, 0.0], [0.0, 0.0, 17.910358]], "positions": [[7.620971, 2.477749, 14.453252], [2.222683, 2.475327, 14.453252], [2.559507, 4.861353, 14.505523], [4.921827, 2.476538, 14.223485], [7.284147, 0.091723, 14.505523], [8.649039, 3.707044, 16.201625], [3.664925, 3.740071, 16.284685], [6.178728, 1.213005, 16.284685], [1.194614, 1.246032, 16.201625], [8.611227, 1.246738, 16.259504], [7.381427, -2.442662, 0.056286], [7.382654, -0.01339, 0.068932], [7.380145, 2.486481, 0.060352], [2.463509, 2.466596, 0.060352], [2.460999, 4.966467, 0.068932], [1.215851, 1.232513, 1.808166], [8.611227, 1.246738, 1.74004], [8.627803, 3.720563, 1.808166], [3.703586, 3.687779, 1.79671], [6.140068, 1.265297, 1.79671], [2.404851, 2.470429, 3.464781], [2.465733, 4.87172, 3.465887], [7.381427, -2.442662, 3.688629], [7.37792, 0.081357, 3.465887], [7.438803, 2.482648, 3.464781], [2.739283, 5.72032, 12.398171], [7.10437, -0.767243, 12.398171], [6.709526, 2.748132, 12.27922], [8.611227, 1.246738, 12.579034], [3.134128, 2.204944, 12.27922], [6.919647, 0.994299, 10.685637], [1.437505, 1.985746, 10.665854], [8.406149, 2.96733, 10.665854], [2.924006, 3.958778, 10.685637], [7.381427, -2.442662, 10.639731], [8.611227, 1.246738, 8.940145], [3.189312, 2.226118, 8.95489], [2.713211, 5.662388, 8.932593], [7.130442, -0.709311, 8.932593], [6.654342, 2.726958, 8.95489], [2.937897, 3.945595, 7.20285], [4.921827, 2.476538, 7.269369], [6.905757, 1.007481, 7.20285], [1.474146, 2.007901, 7.200885], [8.369508, 2.945175, 7.200885], [7.095216, -0.763807, 5.537536], [6.595536, 2.761493, 5.538], [8.611227, 1.246738, 5.323075], [3.248118, 2.191583, 5.538], [2.748437, 5.716884, 5.537536], [2.537012, 0.114218, 14.505523], [7.306642, 4.838858, 14.505523], [4.923038, -0.222606, 14.453252], [7.381427, -2.442662, 14.27742], [4.920616, 5.175682, 14.453252], [3.658294, 1.219637, 16.284685], [6.152333, -1.250674, 16.201625], [3.691321, 6.203751, 16.201625], [6.18536, 3.73344, 16.284685], [3.692027, -1.212862, 16.259504], [4.921827, 2.476538, 0.034306], [4.911884, 4.934856, 0.060352], [2.431898, 0.015711, 0.068932], [7.411755, 4.937366, 0.068932], [4.931769, 0.01822, 0.060352], [6.133068, 3.694779, 1.79671], [3.692027, -1.212862, 1.74004], [3.710586, 1.258297, 1.79671], [6.165852, -1.229438, 1.808166], [3.677802, 6.182514, 1.808166], [7.317008, 4.932632, 3.465887], [4.927936, -0.040438, 3.464781], [4.921827, 2.476538, 3.678157], [4.915717, 4.993514, 3.464781], [2.526645, 0.020445, 3.465887], [5.193421, 0.688839, 12.27922], [4.650233, 4.264237, 12.27922], [1.678045, 0.293995, 12.398171], [3.692027, -1.212862, 12.579034], [8.165608, 4.659082, 12.398171], [4.431035, 5.96086, 10.665854], [6.404066, 4.474359, 10.685637], [3.439587, 0.478718, 10.685637], [5.412619, -1.007784, 10.665854], [4.921827, 2.476538, 10.673992], [3.692027, -1.212862, 8.940145], [8.107676, 4.685154, 8.932593], [5.172247, 0.744023, 8.95489], [4.671407, 4.209053, 8.95489], [1.735977, 0.267923, 8.932593], [5.390464, -0.971143, 7.200885], [7.381427, -2.442662, 7.250597], [4.45319, 5.924219, 7.200885], [6.390884, 4.460468, 7.20285], [3.45277, 0.492608, 7.20285], [4.636872, 4.150247, 5.538], [1.681481, 0.303149, 5.537536], [3.692027, -1.212862, 5.323075], [8.162172, 4.649928, 5.537536], [5.206782, 0.802829, 5.538]]}}, {"cell": "Σ5(100) twist boundary with one K", "site": "in place of one Ni, 0.2 Å from site 4, 12 neighbours at 2.67–2.72 Å and the next at 3.38", "energy_from_the_grain_eV": -1.486, "dft_version": "0.2.0", "k_mesh": [4, 4, 2], "energy_eV": -580212.2050396998, "stress_GPa": [[-1.3187, -0.0, -0.0], [-0.0, -1.3187, 0.0], [-0.0, 0.0, -2.7329]], "total_site_moment_bohr_magnetons": 79.47, "start_made_by": "relaxation in the learned potential PET-OMat", "start_angstrom": {"symbols": ["Ni", "Ni", "Ni", "Ni", "Ni", "Ni", "Ni", "Ni", "Ni", "Ni", "Ni", "Ni", "Ni", "Ni", "Ni", "Ni", "Ni", "Ni", "Ni", "Ni", "Ni", "Ni", "Ni", "Ni", "Ni", "Ni", "Ni", "Ni", "Ni", "Ni", "Ni", "Ni", "Ni", "Ni", "K", "Ni", "Ni", "Ni", "Ni", "Ni", "Ni", "Ni", "Ni", "Ni", "Ni", "Ni", "Ni", "Ni", "Ni", "Ni", "Ni", "Ni", "Ni", "Ni", "Ni", "Ni", "Ni", "Ni", "Ni", "Ni", "Ni", "Ni", "Ni", "Ni", "Ni", "Ni", "Ni", "Ni", "Ni", "Ni", "Ni", "Ni", "Ni", "Ni", "Ni", "Ni", "Ni", "Ni", "Ni", "Ni", "Ni", "Ni", "Ni", "Ni", "Ni", "Ni", "Ni", "Ni", "Ni", "Ni", "Ni", "Ni", "Ni", "Ni", "Ni", "Ni", "Ni", "Ni", "Ni", "Ni"], "cell": [[7.378801, -2.4596, 0.0], [2.4596, 7.378801, 0.0], [0.0, 0.0, 17.910358]], "positions": [[7.390539, 2.439854, 14.528564], [2.453112, 2.513223, 14.528564], [2.478453, 4.88762, 14.458128], [4.921826, 2.476538, 14.30241], [7.365197, 0.065456, 14.458128], [8.611096, 3.699132, 16.195719], [3.702368, 3.694649, 16.188859], [6.141284, 1.258427, 16.188859], [1.232555, 1.253944, 16.195719], [8.611226, 1.246738, 16.231425], [7.381426, -2.442662, 0.004272], [7.367328, 0.009854, 0.01554], [7.372567, 2.482076, 0.018968], [2.471085, 2.471001, 0.018968], [2.476325, 4.943223, 0.01554], [1.21238, 1.235212, 1.754471], [8.611226, 1.246738, 1.697481], [8.631271, 3.717865, 1.754471], [3.70528, 3.692389, 1.758143], [6.138372, 1.260687, 1.758143], [2.398321, 2.475496, 3.415672], [2.470629, 4.878632, 3.424029], [7.381426, -2.442662, 3.63613], [7.373021, 0.074444, 3.424029], [7.445331, 2.477581, 3.415672], [3.709474, 6.145199, 12.883418], [6.134178, -1.192122, 12.883418], [6.566294, 2.608617, 12.385411], [8.611226, 1.246738, 12.620526], [3.277358, 2.344459, 12.385411], [6.824003, 0.848843, 10.745574], [1.563688, 2.22148, 10.669768], [8.279963, 2.731596, 10.669768], [3.019647, 4.104234, 10.745574], [7.381426, -2.442662, 10.884644], [8.611226, 1.246738, 8.875561], [3.196264, 2.263751, 8.916228], [2.739878, 5.60624, 8.870075], [7.103773, -0.653164, 8.870075], [6.647387, 2.689326, 8.916228], [2.945135, 3.93074, 7.140955], [4.921826, 2.476538, 7.214123], [6.898516, 1.022336, 7.140955], [1.470456, 2.005775, 7.156549], [8.373195, 2.947302, 7.156549], [7.101513, -0.772404, 5.498986], [6.600064, 2.761132, 5.483631], [8.611226, 1.246738, 5.275856], [3.243588, 2.191944, 5.483631], [2.742139, 5.725481, 5.498986], [2.510744, 0.033166, 14.458128], [7.332908, 4.919911, 14.458128], [4.885142, 0.007825, 14.528564], [7.381426, -2.442662, 14.495599], [4.95851, 4.945252, 14.528564], [3.703716, 1.25708, 16.188859], [6.144419, -1.212733, 16.195719], [3.699233, 6.16581, 16.195719], [6.139937, 3.695996, 16.188859], [3.692026, -1.212862, 16.231425], [4.921826, 2.476538, 0.020734], [4.916288, 4.927279, 0.018968], [2.45514, 0.031037, 0.01554], [7.388511, 4.922039, 0.01554], [4.927362, 0.025798, 0.018968], [6.137677, 3.693084, 1.758143], [3.692026, -1.212862, 1.697481], [3.705976, 1.259992, 1.758143], [6.163151, -1.232908, 1.754471], [3.680501, 6.185984, 1.754471], [7.32392, 4.927735, 3.424029], [4.922869, -0.046967, 3.415672], [4.921826, 2.476538, 3.629702], [4.920784, 5.000044, 3.415672], [2.519732, 0.025342, 3.424029], [5.053905, 0.832071, 12.385411], [4.789747, 4.121006, 12.385411], [1.253164, 1.264188, 12.883418], [3.692026, -1.212862, 12.620526], [8.590486, 3.688889, 12.883418], [4.666769, 5.834676, 10.669768], [6.549521, 4.378716, 10.745574], [3.294129, 0.574361, 10.745574], [5.176884, -0.881599, 10.669768], [4.921826, 2.476538, 10.6124], [3.692026, -1.212862, 8.875561], [8.051529, 4.658487, 8.870075], [5.134613, 0.750978, 8.916228], [4.709038, 4.202099, 8.916228], [1.792124, 0.29459, 8.870075], [5.392589, -0.974831, 7.156549], [7.381426, -2.442662, 7.261294], [4.451063, 5.927908, 7.156549], [6.376028, 4.453228, 7.140955], [3.467623, 0.499848, 7.140955], [4.637232, 4.154776, 5.483631], [1.672882, 0.296852, 5.498986], [3.692026, -1.212862, 5.275856], [8.170768, 4.656224, 5.498986], [5.20642, 0.798301, 5.483631]]}, "relaxed_by_dft_angstrom": {"symbols": ["Ni", "Ni", "Ni", "Ni", "Ni", "Ni", "Ni", "Ni", "Ni", "Ni", "Ni", "Ni", "Ni", "Ni", "Ni", "Ni", "Ni", "Ni", "Ni", "Ni", "Ni", "Ni", "Ni", "Ni", "Ni", "Ni", "Ni", "Ni", "Ni", "Ni", "Ni", "Ni", "Ni", "Ni", "K", "Ni", "Ni", "Ni", "Ni", "Ni", "Ni", "Ni", "Ni", "Ni", "Ni", "Ni", "Ni", "Ni", "Ni", "Ni", "Ni", "Ni", "Ni", "Ni", "Ni", "Ni", "Ni", "Ni", "Ni", "Ni", "Ni", "Ni", "Ni", "Ni", "Ni", "Ni", "Ni", "Ni", "Ni", "Ni", "Ni", "Ni", "Ni", "Ni", "Ni", "Ni", "Ni", "Ni", "Ni", "Ni", "Ni", "Ni", "Ni", "Ni", "Ni", "Ni", "Ni", "Ni", "Ni", "Ni", "Ni", "Ni", "Ni", "Ni", "Ni", "Ni", "Ni", "Ni", "Ni", "Ni"], "cell": [[7.378801, -2.4596, 0.0], [2.4596, 7.378801, 0.0], [0.0, 0.0, 17.910358]], "positions": [[7.391533, 2.43995, 14.524327], [2.452118, 2.513127, 14.524327], [2.47579, 4.891987, 14.472447], [4.921826, 2.476538, 14.295255], [7.367861, 0.061089, 14.472447], [8.609085, 3.697612, 16.205943], [3.705341, 3.693489, 16.186558], [6.13831, 1.259588, 16.186558], [1.234566, 1.255465, 16.205943], [8.611226, 1.246738, 16.23587], [7.381426, -2.442662, 0.008717], [7.365833, 0.010709, 0.018875], [7.370136, 2.480588, 0.024243], [2.473516, 2.472488, 0.024243], [2.477819, 4.942368, 0.018875], [1.212478, 1.234691, 1.757202], [8.611226, 1.246738, 1.699994], [8.631174, 3.718386, 1.757202], [3.706301, 3.692849, 1.760842], [6.137351, 1.260228, 1.760842], [2.396307, 2.475502, 3.417517], [2.471404, 4.876308, 3.425666], [7.381426, -2.442662, 3.63636], [7.372248, 0.076769, 3.425666], [7.447345, 2.477574, 3.417517], [3.722564, 6.15916, 12.903174], [6.121088, -1.206084, 12.903174], [6.568701, 2.638961, 12.367541], [8.611226, 1.246738, 12.60349], [3.27495, 2.314116, 12.367541], [6.838924, 0.89031, 10.707735], [1.562333, 2.188391, 10.667556], [8.281318, 2.764685, 10.667556], [3.004728, 4.062767, 10.707735], [7.381426, -2.442662, 10.904722], [8.611226, 1.246738, 8.887885], [3.193262, 2.25499, 8.910111], [2.734705, 5.612027, 8.867478], [7.108946, -0.658951, 8.867478], [6.65039, 2.698086, 8.910111], [2.944078, 3.929314, 7.142858], [4.921826, 2.476538, 7.21211], [6.899574, 1.023762, 7.142858], [1.468149, 2.004505, 7.156793], [8.375503, 2.948572, 7.156793], [7.102197, -0.77289, 5.498041], [6.599713, 2.762645, 5.48445], [8.611226, 1.246738, 5.280832], [3.243938, 2.190432, 5.48445], [2.741455, 5.725967, 5.498041], [2.506377, 0.030503, 14.472447], [7.337275, 4.922574, 14.472447], [4.885238, 0.006831, 14.524327], [7.381426, -2.442662, 14.510194], [4.958414, 4.946246, 14.524327], [3.704875, 1.260054, 16.186558], [6.142899, -1.210721, 16.205943], [3.700752, 6.163798, 16.205943], [6.138776, 3.693023, 16.186558], [3.692026, -1.212862, 16.23587], [4.921826, 2.476538, 0.025781], [4.917776, 4.924848, 0.024243], [2.455996, 0.032532, 0.018875], [7.387655, 4.920545, 0.018875], [4.925876, 0.028228, 0.024243], [6.138137, 3.692063, 1.760842], [3.692026, -1.212862, 1.699994], [3.705515, 1.261013, 1.760842], [6.163673, -1.23281, 1.757202], [3.679978, 6.185886, 1.757202], [7.321595, 4.92696, 3.425666], [4.922862, -0.04898, 3.417517], [4.921826, 2.476538, 3.627676], [4.92079, 5.002057, 3.417517], [2.522056, 0.026116, 3.425666], [5.084248, 0.829663, 12.367541], [4.759403, 4.123414, 12.367541], [1.239204, 1.277276, 12.903174], [3.692026, -1.212862, 12.60349], [8.604448, 3.6758, 12.903174], [4.633679, 5.836031, 10.667556], [6.508054, 4.393636, 10.707735], [3.335597, 0.55944, 10.707735], [5.209973, -0.882954, 10.667556], [4.921826, 2.476538, 10.610646], [3.692026, -1.212862, 8.887885], [8.057315, 4.663659, 8.867478], [5.143374, 0.747974, 8.910111], [4.700278, 4.205102, 8.910111], [1.786337, 0.289418, 8.867478], [5.393859, -0.977139, 7.156793], [7.381426, -2.442662, 7.252719], [4.449792, 5.930215, 7.156793], [6.374602, 4.454286, 7.142858], [3.46905, 0.49879, 7.142858], [4.63572, 4.154426, 5.48445], [1.672397, 0.296167, 5.498041], [3.692026, -1.212862, 5.280832], [8.171254, 4.656909, 5.498041], [5.207932, 0.798651, 5.48445]]}}], "run_times": ["r²SCAN equation of state in the DFT code (1 atoms): 30 s on 16 vCPUs (AMD EPYC).", "vibrations with the learned potential PET-OMat (108 atoms): 71 s on 16 vCPUs (AMD EPYC).", "search for sites, and vibrations, with the learned potential PET-OMat, 4 runs (88 to 108 atoms): 67 to 214 s each on 16 vCPUs (Intel Xeon).", "r²SCAN relaxation, 5 runs (100 to 108 atoms): 260 to 884 s each on 16 vCPUs (AMD EPYC, Intel Xeon).", "search for the boundary's structure with the learned potential PET-OMat, 3 runs (88 to 100 atoms): 43 to 80 s each on 16 vCPUs (AMD EPYC, Intel Xeon).", "r²SCAN relaxation, 9 runs (88 to 100 atoms): 182 to 2,154 s each on 60 vCPUs (AMD EPYC)."]}